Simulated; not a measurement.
{"series": "Quadrupole couplings: added H atoms in amorphous In–Ga–Zn oxide (In:Ga:Zn = 3:1:1)", "what_changes": "the site", "about": "These values are gathered from the members' own records, and the series may have further members that aren't given here. A pair of members is compared in the methods that have both. The methods disagree on it if two put it in opposite orders, each by more than any stated margin, and it's otherwise too close to tell if one is within that margin. Signs are counted likewise. A percentage is null where the mean size is within the margin. Agreement between methods doesn't show that they're right.", "quantities": [{"quantity": "the size of ⁷¹Ga's C_Q at a metal with a share of the trapped electrons at charge −1 (with two electrons trapped on metals), in MHz", "methods_and_checks": ["Plane-wave PAW DFT in VASP 6.6.1, with the potentials In_d, Ga_d_GW, Zn, O and H, at 450 eV, in a periodic amorphous cell of about 72 metal atoms, made self-consistent at the one k-point (¼, ¼, ¼). Each run begins with a rough one in PBEsol, which in a charged cell gives a BRMIX warning, as it starts from neutral atoms. Every run is a single point at a structure that r²SCAN relaxed in our DFT code, in a cell that a learned potential had quenched. A defect's structure is a minimum from a search about one site. It needn't be the lowest there, nor its charge the stable one. The cell has one defect for about 100 O, and a uniform background cancels any charge. Its O are matched to the perfect film's by the least movement, which also names any vacant site, and a distance from the defect is from the nearest of that site and its H. r²SCAN and LAK are meta-GGAs, and HSE06 is a screened hybrid. A quadrupole coupling, as NMR sees it, is C_Q = eQV_zz/h, where V_zz is the largest principal value in size of the electric field gradient at the nucleus, with the atoms at rest and no spin. η is that tensor's asymmetry, from 0 to 1, and near 1 the sign of C_Q means little. Q is 2.85783 for ²H, −25.58 for ¹⁷O, 772 for ¹¹⁵In, 107 for ⁷¹Ga and 122 for ⁶⁷Zn, in mb (Pyykkö, Mol. Phys. 116, 1328, 2018), the last good to 8%. The cores are frozen, so their polarisation is left out. The atoms described are any H, any hydroxyl's O, the nearest metal to any H on metal and, where electrons are trapped, the nearby metal or pair of metals whose spheres gain most s electrons in r²SCAN. Beside an H, those must also match the metals that hold the electrons in our DFT code. If that leaves no O or no metal, the most changed one is added, which is that within 4 Å whose 1s level the defect moves most, up or down. In, Ga and Zn count as bonded to O within 2.65, 2.35 and 2.5 Å, and to H within 2.45, 2.2 and 2.25, and H to O within 1.3. Against PySCF's r²SCAN with all electrons in 11 small molecules, the gradients at In, Ga and Zn were on average 10 to 12% too small with the usual potentials, and 2 to 4% with semicore ones, which free the next s and p shells. With either they were about 4% too small at O, and 3% too large at H. In four cells of amorphous InGaZnO₄, semicore potentials raised In's by 10%, Ga's by 9% and Zn's by 4%. No value here is corrected for that. In five defects' cells with the usual potentials, a cutoff of 600 eV or four k-points moved an element's in r²SCAN by under 1% on average. No larger cell was tried, and no second code has repeated a film. Against seven measured couplings of Zn, Ga and O in crystalline oxides and hydroxides, r²SCAN's median miss was 20%, which misses our bar of 15%, LAK's 20% and HSE06's 18%. r²SCAN's were 20 to 26% too small at three Ga, 43% at the one Zn, and up to 17% too large at three O. With semicore potentials, which we tried afterwards, its median miss was 18%. We found none at In or H, or in a film."], "members": [{"member": "cell 1, site 112, Ga 52 (3 O)", "note": "Its form is of a sort that in HSE06 is almost never as stable as charge +1, except in Ga-rich films with no In.", "r²SCAN": 12.5, "LAK": 12.4, "HSE06": 12.9}, {"member": "cell 3, site 118, Ga 43 (3 O)", "note": "Its form is shallow in r²SCAN, and may ionise in a larger cell. Its form is of a sort that in HSE06 is almost never as stable as charge +1, except in Ga-rich films with no In.", "r²SCAN": 25.8, "LAK": 27.3, "HSE06": 27.4}, {"member": "cell 3, site 154, Ga 43 (3 O)", "note": "Its form is of a sort that in HSE06 is almost never as stable as charge +1, except in Ga-rich films with no In.", "r²SCAN": 25.1, "LAK": 26.5, "HSE06": 26.6}, {"member": "cell 4, site 160, Ga 44 (3 O)", "note": "Its form is shallow in r²SCAN, and may ionise in a larger cell. Its form leaves a lasting rearrangement of the film. Its form lies over another that a wider search found at its site. Its form is of a sort that in HSE06 is almost never as stable as charge +1, except in Ga-rich films with no In.", "r²SCAN": 38.4, "LAK": 40.1, "HSE06": 40.8}, {"member": "cell 4, site 160, Ga 53 (3 O)", "note": "Its form is shallow in r²SCAN, and may ionise in a larger cell. Its form leaves a lasting rearrangement of the film. Its form lies over another that a wider search found at its site. Its form is of a sort that in HSE06 is almost never as stable as charge +1, except in Ga-rich films with no In.", "r²SCAN": 11.9, "LAK": 11.0, "HSE06": 11.5}, {"member": "cell 6, site 71, Ga 42 (3 O)", "note": "Its form leaves a lasting rearrangement of the film. Its form lies over another that a wider search found at its site. Its form is of a sort that in HSE06 is almost never as stable as charge +1, except in Ga-rich films with no In.", "r²SCAN": 33.7, "LAK": 35.3, "HSE06": 35.6}, {"member": "cell 6, site 71, Ga 45 (3 O)", "note": "Its form leaves a lasting rearrangement of the film. Its form lies over another that a wider search found at its site. Its form is of a sort that in HSE06 is almost never as stable as charge +1, except in Ga-rich films with no In.", "r²SCAN": 16.9, "LAK": 17.3, "HSE06": 17.5}, {"member": "cell 6, site 84, Ga 42 (3 O)", "note": "Its form is shallow in r²SCAN, and may ionise in a larger cell. Its form leaves a lasting rearrangement of the film. Its form is of a sort that in HSE06 is almost never as stable as charge +1, except in Ga-rich films with no In.", "r²SCAN": 13.6, "LAK": 14.7, "HSE06": 14.6}, {"member": "cell 7, site 151, Ga 45 (3 O)", "note": "Its form is shallow in r²SCAN, and may ionise in a larger cell. Its form leaves a lasting rearrangement of the film. Its form is of a sort that in HSE06 is almost never as stable as charge +1, except in Ga-rich films with no In.", "r²SCAN": 21.0, "LAK": 22.6, "HSE06": 22.4}], "agreement": {"margin": 0.2, "all methods": {"on_each_member's_sign": {"agree": 9, "disagree": 0}, "on_each_pair's_order": {"agree": 36, "disagree": 0}}, "LAK against r²SCAN": {"on_each_member's_sign": {"agree": 9, "disagree": 0}, "on_each_pair's_order": {"agree": 36, "disagree": 0}, "mean_difference": 0.922, "mean_absolute_difference_as_percent_of_the_mean_size": 5.2, "mean_absolute_difference_in_changes_between_members_as_percent_of_their_mean_size": 9.1}, "HSE06 against r²SCAN": {"on_each_member's_sign": {"agree": 9, "disagree": 0}, "on_each_pair's_order": {"agree": 36, "disagree": 0}, "mean_difference": 1.16, "mean_absolute_difference_as_percent_of_the_mean_size": 5.6, "mean_absolute_difference_in_changes_between_members_as_percent_of_their_mean_size": 9.0}}}, {"quantity": "the size of ²H's C_Q at an H on metal at charge −1, in MHz", "methods_and_checks": ["Plane-wave PAW DFT in VASP 6.6.1, with the potentials In_d, Ga_d_GW, Zn, O and H, at 450 eV, in a periodic amorphous cell of about 72 metal atoms, made self-consistent at the one k-point (¼, ¼, ¼). Each run begins with a rough one in PBEsol, which in a charged cell gives a BRMIX warning, as it starts from neutral atoms. Every run is a single point at a structure that r²SCAN relaxed in our DFT code, in a cell that a learned potential had quenched. A defect's structure is a minimum from a search about one site. It needn't be the lowest there, nor its charge the stable one. The cell has one defect for about 100 O, and a uniform background cancels any charge. Its O are matched to the perfect film's by the least movement, which also names any vacant site, and a distance from the defect is from the nearest of that site and its H. r²SCAN and LAK are meta-GGAs, and HSE06 is a screened hybrid. A quadrupole coupling, as NMR sees it, is C_Q = eQV_zz/h, where V_zz is the largest principal value in size of the electric field gradient at the nucleus, with the atoms at rest and no spin. η is that tensor's asymmetry, from 0 to 1, and near 1 the sign of C_Q means little. Q is 2.85783 for ²H, −25.58 for ¹⁷O, 772 for ¹¹⁵In, 107 for ⁷¹Ga and 122 for ⁶⁷Zn, in mb (Pyykkö, Mol. Phys. 116, 1328, 2018), the last good to 8%. The cores are frozen, so their polarisation is left out. The atoms described are any H, any hydroxyl's O, the nearest metal to any H on metal and, where electrons are trapped, the nearby metal or pair of metals whose spheres gain most s electrons in r²SCAN. Beside an H, those must also match the metals that hold the electrons in our DFT code. If that leaves no O or no metal, the most changed one is added, which is that within 4 Å whose 1s level the defect moves most, up or down. In, Ga and Zn count as bonded to O within 2.65, 2.35 and 2.5 Å, and to H within 2.45, 2.2 and 2.25, and H to O within 1.3. Against PySCF's r²SCAN with all electrons in 11 small molecules, the gradients at In, Ga and Zn were on average 10 to 12% too small with the usual potentials, and 2 to 4% with semicore ones, which free the next s and p shells. With either they were about 4% too small at O, and 3% too large at H. In four cells of amorphous InGaZnO₄, semicore potentials raised In's by 10%, Ga's by 9% and Zn's by 4%. No value here is corrected for that. In five defects' cells with the usual potentials, a cutoff of 600 eV or four k-points moved an element's in r²SCAN by under 1% on average. No larger cell was tried, and no second code has repeated a film. Against seven measured couplings of Zn, Ga and O in crystalline oxides and hydroxides, r²SCAN's median miss was 20%, which misses our bar of 15%, LAK's 20% and HSE06's 18%. r²SCAN's were 20 to 26% too small at three Ga, 43% at the one Zn, and up to 17% too large at three O. With semicore potentials, which we tried afterwards, its median miss was 18%. We found none at In or H, or in a film."], "members": [{"note": "Its form leaves a lasting rearrangement of the film. Its form is of a sort that usually isn't the lowest at this charge.", "r²SCAN": 0.059, "LAK": 0.062, "HSE06": 0.061}, {"note": "Its form leaves a lasting rearrangement of the film. Its form is of a sort that usually isn't the lowest at this charge.", "r²SCAN": 0.033, "LAK": 0.035, "HSE06": 0.034}, {"note": "Its form leaves a lasting rearrangement of the film. Its form is of a sort that usually isn't the lowest at this charge.", "r²SCAN": 0.035, "LAK": 0.036, "HSE06": 0.037}, {"note": "Its form leaves a lasting rearrangement of the film. Its form is of a sort that usually isn't the lowest at this charge.", "r²SCAN": 0.055, "LAK": 0.057, "HSE06": 0.057}, {"note": "Its form leaves a lasting rearrangement of the film. Its form is of a sort that usually isn't the lowest at this charge.", "r²SCAN": 0.047, "LAK": 0.049, "HSE06": 0.049}, {"note": "Its form leaves a lasting rearrangement of the film. Its form is of a sort that usually isn't the lowest at this charge.", "r²SCAN": 0.048, "LAK": 0.049, "HSE06": 0.05}, {"note": "Its form leaves a lasting rearrangement of the film. Its form is of a sort that usually isn't the lowest at this charge.", "LAK": 0.073, "HSE06": 0.07}, {"note": "Its form is of a sort that usually isn't the lowest at this charge.", "r²SCAN": 0.063, "LAK": 0.064, "HSE06": 0.065}, {"note": "Its form is of a sort that usually isn't the lowest at this charge.", "r²SCAN": 0.036, "LAK": 0.037, "HSE06": 0.038}, {"note": "Its form leaves a lasting rearrangement of the film. Its form is of a sort that usually isn't the lowest at this charge.", "r²SCAN": 0.043, "LAK": 0.045, "HSE06": 0.044}, {"note": "Its form leaves a lasting rearrangement of the film. Its form is of a sort that usually isn't the lowest at this charge.", "r²SCAN": 0.034, "LAK": 0.036, "HSE06": 0.035}, {"note": "Its form is of a sort that usually isn't the lowest at this charge.", "r²SCAN": 0.06, "LAK": 0.062, "HSE06": 0.062}, {"note": "Its form is of a sort that usually isn't the lowest at this charge.", "r²SCAN": 0.042, "LAK": 0.044, "HSE06": 0.043}, {"note": "Its form is of a sort that usually isn't the lowest at this charge.", "r²SCAN": 0.103, "LAK": 0.107, "HSE06": 0.106}, {"note": "Its form is of a sort that usually isn't the lowest at this charge.", "r²SCAN": 0.057, "LAK": 0.059, "HSE06": 0.058}, {"note": "Its form is of a sort that usually isn't the lowest at this charge.", "r²SCAN": 0.083, "LAK": 0.086, "HSE06": 0.084}, {"note": "Its form leaves a lasting rearrangement of the film. Its form is of a sort that usually isn't the lowest at this charge.", "r²SCAN": 0.057, "LAK": 0.059, "HSE06": 0.058}, {"note": "Its form is of a sort that usually isn't the lowest at this charge.", "r²SCAN": 0.072, "LAK": 0.074, "HSE06": 0.074}, {"note": "Its form is of a sort that usually isn't the lowest at this charge.", "r²SCAN": 0.036, "LAK": 0.038, "HSE06": 0.038}, {"note": "Its form is of a sort that usually isn't the lowest at this charge.", "r²SCAN": 0.031, "LAK": 0.033, "HSE06": 0.032}, {"note": "Its form is of a sort that usually isn't the lowest at this charge.", "r²SCAN": 0.066, "LAK": 0.068, "HSE06": 0.068}, {"note": "Its form is of a sort that usually isn't the lowest at this charge.", "r²SCAN": 0.062, "LAK": 0.064, "HSE06": 0.064}, {"note": "Its form leaves a lasting rearrangement of the film. Its form is of a sort that usually isn't the lowest at this charge.", "r²SCAN": 0.027, "LAK": 0.028, "HSE06": 0.028}, {"note": "Its form is of a sort that usually isn't the lowest at this charge.", "r²SCAN": 0.063, "LAK": 0.066, "HSE06": 0.063}, {"note": "Its form is of a sort that usually isn't the lowest at this charge.", "r²SCAN": 0.046, "LAK": 0.048, "HSE06": 0.047}, {"note": "Its form lies over another that a wider search found at its site. Its form is of a sort that usually isn't the lowest at this charge.", "HSE06": 0.07}, {"note": "Its form is of a sort that usually isn't the lowest at this charge.", "r²SCAN": 0.066, "LAK": 0.068}, {"note": "Its form is of a sort that usually isn't the lowest at this charge.", "r²SCAN": 0.042, "LAK": 0.044, "HSE06": 0.043}, {"note": "Its form is of a sort that usually isn't the lowest at this charge.", "r²SCAN": 0.042, "LAK": 0.044, "HSE06": 0.043}, {"note": "Its form is of a sort that usually isn't the lowest at this charge.", "r²SCAN": 0.068, "LAK": 0.07}, {"note": "Its form is of a sort that usually isn't the lowest at this charge.", "r²SCAN": 0.061, "LAK": 0.063, "HSE06": 0.063}, {"note": "Its form leaves a lasting rearrangement of the film. Its form is of a sort that usually isn't the lowest at this charge. Its form relaxes to another structure in HSE06.", "r²SCAN": 0.046, "LAK": 0.048, "HSE06": 0.047}]}, {"quantity": "the size of ²H's C_Q at a hydroxyl's H at charge −1 (with two electrons trapped on metals), in MHz", "methods_and_checks": ["Plane-wave PAW DFT in VASP 6.6.1, with the potentials In_d, Ga_d_GW, Zn, O and H, at 450 eV, in a periodic amorphous cell of about 72 metal atoms, made self-consistent at the one k-point (¼, ¼, ¼). Each run begins with a rough one in PBEsol, which in a charged cell gives a BRMIX warning, as it starts from neutral atoms. Every run is a single point at a structure that r²SCAN relaxed in our DFT code, in a cell that a learned potential had quenched. A defect's structure is a minimum from a search about one site. It needn't be the lowest there, nor its charge the stable one. The cell has one defect for about 100 O, and a uniform background cancels any charge. Its O are matched to the perfect film's by the least movement, which also names any vacant site, and a distance from the defect is from the nearest of that site and its H. r²SCAN and LAK are meta-GGAs, and HSE06 is a screened hybrid. A quadrupole coupling, as NMR sees it, is C_Q = eQV_zz/h, where V_zz is the largest principal value in size of the electric field gradient at the nucleus, with the atoms at rest and no spin. η is that tensor's asymmetry, from 0 to 1, and near 1 the sign of C_Q means little. Q is 2.85783 for ²H, −25.58 for ¹⁷O, 772 for ¹¹⁵In, 107 for ⁷¹Ga and 122 for ⁶⁷Zn, in mb (Pyykkö, Mol. Phys. 116, 1328, 2018), the last good to 8%. The cores are frozen, so their polarisation is left out. The atoms described are any H, any hydroxyl's O, the nearest metal to any H on metal and, where electrons are trapped, the nearby metal or pair of metals whose spheres gain most s electrons in r²SCAN. Beside an H, those must also match the metals that hold the electrons in our DFT code. If that leaves no O or no metal, the most changed one is added, which is that within 4 Å whose 1s level the defect moves most, up or down. In, Ga and Zn count as bonded to O within 2.65, 2.35 and 2.5 Å, and to H within 2.45, 2.2 and 2.25, and H to O within 1.3. Against PySCF's r²SCAN with all electrons in 11 small molecules, the gradients at In, Ga and Zn were on average 10 to 12% too small with the usual potentials, and 2 to 4% with semicore ones, which free the next s and p shells. With either they were about 4% too small at O, and 3% too large at H. In four cells of amorphous InGaZnO₄, semicore potentials raised In's by 10%, Ga's by 9% and Zn's by 4%. No value here is corrected for that. In five defects' cells with the usual potentials, a cutoff of 600 eV or four k-points moved an element's in r²SCAN by under 1% on average. No larger cell was tried, and no second code has repeated a film. Against seven measured couplings of Zn, Ga and O in crystalline oxides and hydroxides, r²SCAN's median miss was 20%, which misses our bar of 15%, LAK's 20% and HSE06's 18%. r²SCAN's were 20 to 26% too small at three Ga, 43% at the one Zn, and up to 17% too large at three O. With semicore potentials, which we tried afterwards, its median miss was 18%. We found none at In or H, or in a film."], "members": [{"note": "Its form is of a sort that in HSE06 is almost never as stable as charge +1, except in Ga-rich films with no In.", "r²SCAN": 0.24, "LAK": 0.238, "HSE06": 0.242}, {"note": "Its form is shallow in r²SCAN, and may ionise in a larger cell. Its form leaves a lasting rearrangement of the film. Its form is of a sort that in HSE06 is almost never as stable as charge +1, except in Ga-rich films with no In.", "r²SCAN": 0.276, "LAK": 0.276, "HSE06": 0.278}, {"note": "Its form leaves a lasting rearrangement of the film. Its form lies over another that a wider search found at its site. Its form is of a sort that in HSE06 is almost never as stable as charge +1, except in Ga-rich films with no In.", "r²SCAN": 0.289, "LAK": 0.289, "HSE06": 0.291}, {"note": "Its form is shallow in r²SCAN, and may ionise in a larger cell. Its form leaves a lasting rearrangement of the film. Its form is of a sort that in HSE06 is almost never as stable as charge +1, except in Ga-rich films with no In.", "r²SCAN": 0.27, "LAK": 0.27, "HSE06": 0.271}, {"note": "Its form leaves a lasting rearrangement of the film. Its form is of a sort that in HSE06 is almost never as stable as charge +1, except in Ga-rich films with no In.", "r²SCAN": 0.24, "LAK": 0.239, "HSE06": 0.242}, {"note": "Its form is shallow in r²SCAN, and may ionise in a larger cell. Its form is of a sort that in HSE06 is almost never as stable as charge +1, except in Ga-rich films with no In.", "r²SCAN": 0.235, "LAK": 0.234, "HSE06": 0.237}, {"note": "Its form is shallow in r²SCAN, and may ionise in a larger cell. Its form is of a sort that in HSE06 is almost never as stable as charge +1, except in Ga-rich films with no In.", "r²SCAN": 0.301, "LAK": 0.302, "HSE06": 0.302}, {"note": "Its form is of a sort that in HSE06 is almost never as stable as charge +1, except in Ga-rich films with no In.", "r²SCAN": 0.251, "LAK": 0.25, "HSE06": 0.252}, {"note": "Its form is shallow in r²SCAN, and may ionise in a larger cell. Its form is of a sort that in HSE06 is almost never as stable as charge +1, except in Ga-rich films with no In.", "r²SCAN": 0.239, "LAK": 0.237, "HSE06": 0.24}, {"note": "Its form is shallow in r²SCAN, and may ionise in a larger cell. Its form leaves a lasting rearrangement of the film. Its form lies over another that a wider search found at its site. Its form is of a sort that in HSE06 is almost never as stable as charge +1, except in Ga-rich films with no In.", "r²SCAN": 0.177, "LAK": 0.173, "HSE06": 0.178}, {"note": "Its form is of a sort that in HSE06 is almost never as stable as charge +1, except in Ga-rich films with no In.", "r²SCAN": 0.295, "LAK": 0.296, "HSE06": 0.297}, {"note": "Its form is shallow in r²SCAN, and may ionise in a larger cell. Its form leaves a lasting rearrangement of the film. Its form is of a sort that in HSE06 is almost never as stable as charge +1, except in Ga-rich films with no In.", "r²SCAN": 0.294, "LAK": 0.294, "HSE06": 0.295}, {"note": "Its form leaves a lasting rearrangement of the film. Its form is of a sort that in HSE06 is almost never as stable as charge +1, except in Ga-rich films with no In.", "r²SCAN": 0.275, "LAK": 0.274, "HSE06": 0.276}, {"note": "Its form is shallow in r²SCAN, and may ionise in a larger cell. Its form lies over another that a wider search found at its site. Its form is of a sort that in HSE06 is almost never as stable as charge +1, except in Ga-rich films with no In.", "r²SCAN": 0.165, "LAK": 0.161, "HSE06": 0.165}, {"note": "Its form is shallow in r²SCAN, and may ionise in a larger cell. Its form leaves a lasting rearrangement of the film. Its form lies over another that a wider search found at its site. Its form is of a sort that in HSE06 is almost never as stable as charge +1, except in Ga-rich films with no In.", "r²SCAN": 0.201, "LAK": 0.199, "HSE06": 0.201}, {"note": "Its form is shallow in r²SCAN, and may ionise in a larger cell. Its form leaves a lasting rearrangement of the film. Its form is of a sort that in HSE06 is almost never as stable as charge +1, except in Ga-rich films with no In.", "r²SCAN": 0.28, "LAK": 0.28, "HSE06": 0.283}, {"note": "Its form is of a sort that in HSE06 is almost never as stable as charge +1, except in Ga-rich films with no In.", "r²SCAN": 0.134, "LAK": 0.127, "HSE06": 0.133}, {"note": "Its form is shallow in r²SCAN, and may ionise in a larger cell. Its form lies over another that a wider search found at its site. Its form is of a sort that in HSE06 is almost never as stable as charge +1, except in Ga-rich films with no In. Its form relaxes to another structure in HSE06.", "r²SCAN": 0.243, "LAK": 0.242, "HSE06": 0.245}, {"note": "Its form is shallow in r²SCAN, and may ionise in a larger cell. Its form leaves a lasting rearrangement of the film. Its form is of a sort that in HSE06 is almost never as stable as charge +1, except in Ga-rich films with no In.", "r²SCAN": 0.235, "LAK": 0.234, "HSE06": 0.236}, {"note": "Its form leaves a lasting rearrangement of the film. Its form is of a sort that in HSE06 is almost never as stable as charge +1, except in Ga-rich films with no In.", "r²SCAN": 0.261, "LAK": 0.26, "HSE06": 0.263}, {"note": "Its form leaves a lasting rearrangement of the film. Its form lies over another that a wider search found at its site. Its form is of a sort that in HSE06 is almost never as stable as charge +1, except in Ga-rich films with no In.", "r²SCAN": 0.291, "LAK": 0.291, "HSE06": 0.293}, {"note": "Its form is shallow in r²SCAN, and may ionise in a larger cell. Its form lies over another that a wider search found at its site. Its form is of a sort that in HSE06 is almost never as stable as charge +1, except in Ga-rich films with no In.", "r²SCAN": 0.228, "LAK": 0.227, "HSE06": 0.23}, {"note": "Its form leaves a lasting rearrangement of the film. Its form is of a sort that in HSE06 is almost never as stable as charge +1, except in Ga-rich films with no In.", "r²SCAN": 0.26, "LAK": 0.259, "HSE06": 0.262}, {"note": "Its form leaves a lasting rearrangement of the film. Its form lies over another that a wider search found at its site. Its form is of a sort that in HSE06 is almost never as stable as charge +1, except in Ga-rich films with no In.", "r²SCAN": 0.179, "LAK": 0.175, "HSE06": 0.18}, {"note": "Its form is shallow in r²SCAN, and may ionise in a larger cell. Its form leaves a lasting rearrangement of the film. Its form is of a sort that in HSE06 is almost never as stable as charge +1, except in Ga-rich films with no In.", "r²SCAN": 0.23, "LAK": 0.229, "HSE06": 0.232}, {"note": "Its form is of a sort that in HSE06 is almost never as stable as charge +1, except in Ga-rich films with no In.", "r²SCAN": 0.246, "LAK": 0.245, "HSE06": 0.247}, {"note": "Its form is shallow in r²SCAN, and may ionise in a larger cell. Its form lies over another that a wider search found at its site. Its form is of a sort that in HSE06 is almost never as stable as charge +1, except in Ga-rich films with no In.", "r²SCAN": 0.189, "LAK": 0.186, "HSE06": 0.189}, {"note": "Its form is shallow in r²SCAN, and may ionise in a larger cell. Its form is of a sort that in HSE06 is almost never as stable as charge +1, except in Ga-rich films with no In.", "r²SCAN": 0.261, "LAK": 0.261, "HSE06": 0.263}, {"note": "Its form is shallow in r²SCAN, and may ionise in a larger cell. Its form leaves a lasting rearrangement of the film. Its form is of a sort that in HSE06 is almost never as stable as charge +1, except in Ga-rich films with no In.", "r²SCAN": 0.252, "LAK": 0.251, "HSE06": 0.253}, {"note": "Its form is shallow in r²SCAN, and may ionise in a larger cell. Its form is of a sort that in HSE06 is almost never as stable as charge +1, except in Ga-rich films with no In.", "r²SCAN": 0.247, "LAK": 0.247, "HSE06": 0.249}, {"note": "Its form is shallow in r²SCAN, and may ionise in a larger cell. Its form leaves a lasting rearrangement of the film. Its form is of a sort that in HSE06 is almost never as stable as charge +1, except in Ga-rich films with no In.", "r²SCAN": 0.159, "LAK": 0.156, "HSE06": 0.159}, {"note": "Its form leaves a lasting rearrangement of the film. Its form is of a sort that in HSE06 is almost never as stable as charge +1, except in Ga-rich films with no In.", "r²SCAN": 0.229, "LAK": 0.227, "HSE06": 0.23}, {"note": "Its form is of a sort that in HSE06 is almost never as stable as charge +1, except in Ga-rich films with no In.", "r²SCAN": 0.253, "LAK": 0.252, "HSE06": 0.255}], "agreement": {"margin": 0.002, "all methods": {"on_each_member's_sign": {"agree": 33, "disagree": 0}, "on_each_pair's_order": {"agree": 508, "disagree": 0, "too_close_to_tell": 20}}, "LAK against r²SCAN": {"on_each_member's_sign": {"agree": 33, "disagree": 0}, "on_each_pair's_order": {"agree": 510, "disagree": 0, "too_close_to_tell": 18}, "mean_difference": -0.00133, "mean_absolute_difference_as_percent_of_the_mean_size": 0.6, "mean_absolute_difference_in_changes_between_members_as_percent_of_their_mean_size": 3.6}, "HSE06 against r²SCAN": {"on_each_member's_sign": {"agree": 33, "disagree": 0}, "on_each_pair's_order": {"agree": 508, "disagree": 0, "too_close_to_tell": 20}, "mean_difference": 0.00133, "mean_absolute_difference_as_percent_of_the_mean_size": 0.6, "mean_absolute_difference_in_changes_between_members_as_percent_of_their_mean_size": 1.9}}}, {"quantity": "the size of ²H's C_Q at a hydroxyl's H at charge +1, in MHz", "methods_and_checks": ["Plane-wave PAW DFT in VASP 6.6.1, with the potentials In_d, Ga_d_GW, Zn, O and H, at 450 eV, in a periodic amorphous cell of about 72 metal atoms, made self-consistent at the one k-point (¼, ¼, ¼). Each run begins with a rough one in PBEsol, which in a charged cell gives a BRMIX warning, as it starts from neutral atoms. Every run is a single point at a structure that r²SCAN relaxed in our DFT code, in a cell that a learned potential had quenched. A defect's structure is a minimum from a search about one site. It needn't be the lowest there, nor its charge the stable one. The cell has one defect for about 100 O, and a uniform background cancels any charge. Its O are matched to the perfect film's by the least movement, which also names any vacant site, and a distance from the defect is from the nearest of that site and its H. r²SCAN and LAK are meta-GGAs, and HSE06 is a screened hybrid. A quadrupole coupling, as NMR sees it, is C_Q = eQV_zz/h, where V_zz is the largest principal value in size of the electric field gradient at the nucleus, with the atoms at rest and no spin. η is that tensor's asymmetry, from 0 to 1, and near 1 the sign of C_Q means little. Q is 2.85783 for ²H, −25.58 for ¹⁷O, 772 for ¹¹⁵In, 107 for ⁷¹Ga and 122 for ⁶⁷Zn, in mb (Pyykkö, Mol. Phys. 116, 1328, 2018), the last good to 8%. The cores are frozen, so their polarisation is left out. The atoms described are any H, any hydroxyl's O, the nearest metal to any H on metal and, where electrons are trapped, the nearby metal or pair of metals whose spheres gain most s electrons in r²SCAN. Beside an H, those must also match the metals that hold the electrons in our DFT code. If that leaves no O or no metal, the most changed one is added, which is that within 4 Å whose 1s level the defect moves most, up or down. In, Ga and Zn count as bonded to O within 2.65, 2.35 and 2.5 Å, and to H within 2.45, 2.2 and 2.25, and H to O within 1.3. Against PySCF's r²SCAN with all electrons in 11 small molecules, the gradients at In, Ga and Zn were on average 10 to 12% too small with the usual potentials, and 2 to 4% with semicore ones, which free the next s and p shells. With either they were about 4% too small at O, and 3% too large at H. In four cells of amorphous InGaZnO₄, semicore potentials raised In's by 10%, Ga's by 9% and Zn's by 4%. No value here is corrected for that. In five defects' cells with the usual potentials, a cutoff of 600 eV or four k-points moved an element's in r²SCAN by under 1% on average. No larger cell was tried, and no second code has repeated a film. Against seven measured couplings of Zn, Ga and O in crystalline oxides and hydroxides, r²SCAN's median miss was 20%, which misses our bar of 15%, LAK's 20% and HSE06's 18%. r²SCAN's were 20 to 26% too small at three Ga, 43% at the one Zn, and up to 17% too large at three O. With semicore potentials, which we tried afterwards, its median miss was 18%. We found none at In or H, or in a film."], "members": [{"r²SCAN": 0.206, "LAK": 0.203, "HSE06": 0.207}, {"r²SCAN": 0.261, "LAK": 0.261, "HSE06": 0.263}, {"r²SCAN": 0.265, "LAK": 0.264, "HSE06": 0.266}, {"note": "Its form lies over another that a wider search found at its site.", "r²SCAN": 0.281, "LAK": 0.282, "HSE06": 0.282}, {"r²SCAN": 0.267, "LAK": 0.267, "HSE06": 0.27}, {"note": "Its form leaves a lasting rearrangement of the film.", "r²SCAN": 0.27, "LAK": 0.27, "HSE06": 0.272}, {"r²SCAN": 0.291, "LAK": 0.292, "HSE06": 0.293}, {"note": "Its form lies over another that a wider search found at its site.", "r²SCAN": 0.3, "LAK": 0.3, "HSE06": 0.302}, {"r²SCAN": 0.277, "LAK": 0.277, "HSE06": 0.279}, {"r²SCAN": 0.22, "LAK": 0.219, "HSE06": 0.22}, {"r²SCAN": 0.291, "LAK": 0.291, "HSE06": 0.292}, {"r²SCAN": 0.223, "LAK": 0.222, "HSE06": 0.225}, {"r²SCAN": 0.256, "LAK": 0.255, "HSE06": 0.257}, {"r²SCAN": 0.193, "LAK": 0.191, "HSE06": 0.193}, {"r²SCAN": 0.249, "LAK": 0.248, "HSE06": 0.251}, {"r²SCAN": 0.178, "LAK": 0.176, "HSE06": 0.178}, {"note": "Its form leaves a lasting rearrangement of the film. Its form lies over another that a wider search found at its site. Its form relaxes to another structure in HSE06.", "r²SCAN": 0.223, "LAK": 0.221, "HSE06": 0.224}, {"r²SCAN": 0.273, "LAK": 0.273, "HSE06": 0.275}, {"r²SCAN": 0.199, "LAK": 0.197, "HSE06": 0.2}, {"r²SCAN": 0.184, "LAK": 0.181, "HSE06": 0.184}, {"r²SCAN": 0.235, "LAK": 0.234, "HSE06": 0.237}, {"r²SCAN": 0.201, "LAK": 0.199, "HSE06": 0.201}, {"r²SCAN": 0.141, "LAK": 0.135, "HSE06": 0.141}, {"r²SCAN": 0.213, "LAK": 0.211, "HSE06": 0.214}, {"r²SCAN": 0.242, "LAK": 0.241, "HSE06": 0.243}, {"note": "Its form leaves a lasting rearrangement of the film.", "r²SCAN": 0.281, "LAK": 0.281, "HSE06": 0.282}, {"r²SCAN": 0.24, "LAK": 0.239, "HSE06": 0.242}, {"note": "Its form leaves a lasting rearrangement of the film.", "r²SCAN": 0.216, "LAK": 0.214, "HSE06": 0.218}, {"note": "Its form leaves a lasting rearrangement of the film.", "r²SCAN": 0.288, "LAK": 0.288, "HSE06": 0.29}, {"r²SCAN": 0.268, "LAK": 0.267, "HSE06": 0.271}, {"r²SCAN": 0.302, "LAK": 0.303, "HSE06": 0.305}, {"r²SCAN": 0.242, "LAK": 0.241, "HSE06": 0.244}], "agreement": {"margin": 0.002, "all methods": {"on_each_member's_sign": {"agree": 32, "disagree": 0}, "on_each_pair's_order": {"agree": 481, "disagree": 0, "too_close_to_tell": 15}}, "LAK against r²SCAN": {"on_each_member's_sign": {"agree": 32, "disagree": 0}, "on_each_pair's_order": {"agree": 484, "disagree": 0, "too_close_to_tell": 12}, "mean_difference": -0.00103, "mean_absolute_difference_as_percent_of_the_mean_size": 0.5, "mean_absolute_difference_in_changes_between_members_as_percent_of_their_mean_size": 3.2}, "HSE06 against r²SCAN": {"on_each_member's_sign": {"agree": 32, "disagree": 0}, "on_each_pair's_order": {"agree": 482, "disagree": 0, "too_close_to_tell": 14}, "mean_difference": 0.00141, "mean_absolute_difference_as_percent_of_the_mean_size": 0.6, "mean_absolute_difference_in_changes_between_members_as_percent_of_their_mean_size": 2.2}}}, {"quantity": "the size of ¹¹⁵In's C_Q at the nearest metal to an H on metal at charge −1, in MHz", "methods_and_checks": ["Plane-wave PAW DFT in VASP 6.6.1, with the potentials In_d, Ga_d_GW, Zn, O and H, at 450 eV, in a periodic amorphous cell of about 72 metal atoms, made self-consistent at the one k-point (¼, ¼, ¼). Each run begins with a rough one in PBEsol, which in a charged cell gives a BRMIX warning, as it starts from neutral atoms. Every run is a single point at a structure that r²SCAN relaxed in our DFT code, in a cell that a learned potential had quenched. A defect's structure is a minimum from a search about one site. It needn't be the lowest there, nor its charge the stable one. The cell has one defect for about 100 O, and a uniform background cancels any charge. Its O are matched to the perfect film's by the least movement, which also names any vacant site, and a distance from the defect is from the nearest of that site and its H. r²SCAN and LAK are meta-GGAs, and HSE06 is a screened hybrid. A quadrupole coupling, as NMR sees it, is C_Q = eQV_zz/h, where V_zz is the largest principal value in size of the electric field gradient at the nucleus, with the atoms at rest and no spin. η is that tensor's asymmetry, from 0 to 1, and near 1 the sign of C_Q means little. Q is 2.85783 for ²H, −25.58 for ¹⁷O, 772 for ¹¹⁵In, 107 for ⁷¹Ga and 122 for ⁶⁷Zn, in mb (Pyykkö, Mol. Phys. 116, 1328, 2018), the last good to 8%. The cores are frozen, so their polarisation is left out. The atoms described are any H, any hydroxyl's O, the nearest metal to any H on metal and, where electrons are trapped, the nearby metal or pair of metals whose spheres gain most s electrons in r²SCAN. Beside an H, those must also match the metals that hold the electrons in our DFT code. If that leaves no O or no metal, the most changed one is added, which is that within 4 Å whose 1s level the defect moves most, up or down. In, Ga and Zn count as bonded to O within 2.65, 2.35 and 2.5 Å, and to H within 2.45, 2.2 and 2.25, and H to O within 1.3. Against PySCF's r²SCAN with all electrons in 11 small molecules, the gradients at In, Ga and Zn were on average 10 to 12% too small with the usual potentials, and 2 to 4% with semicore ones, which free the next s and p shells. With either they were about 4% too small at O, and 3% too large at H. In four cells of amorphous InGaZnO₄, semicore potentials raised In's by 10%, Ga's by 9% and Zn's by 4%. No value here is corrected for that. In five defects' cells with the usual potentials, a cutoff of 600 eV or four k-points moved an element's in r²SCAN by under 1% on average. No larger cell was tried, and no second code has repeated a film. Against seven measured couplings of Zn, Ga and O in crystalline oxides and hydroxides, r²SCAN's median miss was 20%, which misses our bar of 15%, LAK's 20% and HSE06's 18%. r²SCAN's were 20 to 26% too small at three Ga, 43% at the one Zn, and up to 17% too large at three O. With semicore potentials, which we tried afterwards, its median miss was 18%. We found none at In or H, or in a film."], "members": [{"member": "cell 1, site 112, In 12 (4 O and 1 H)", "note": "Its form leaves a lasting rearrangement of the film. Its form is of a sort that usually isn't the lowest at this charge.", "r²SCAN": 355.0, "LAK": 351.0, "HSE06": 370.0}, {"member": "cell 1, site 124, In 21 (5 O and 1 H)", "note": "Its form leaves a lasting rearrangement of the film. Its form is of a sort that usually isn't the lowest at this charge.", "r²SCAN": 184.0, "LAK": 184.0, "HSE06": 193.0}, {"member": "cell 1, site 127, In 13 (4 O and 1 H)", "note": "Its form leaves a lasting rearrangement of the film. Its form is of a sort that usually isn't the lowest at this charge.", "r²SCAN": 238.0, "LAK": 236.0, "HSE06": 254.0}, {"member": "cell 2, site 106, In 35 (5 O and 1 H)", "note": "Its form leaves a lasting rearrangement of the film. Its form is of a sort that usually isn't the lowest at this charge.", "r²SCAN": 280.0, "LAK": 279.0, "HSE06": 297.0}, {"member": "cell 2, site 160, In 28 (5 O and 1 H)", "note": "Its form leaves a lasting rearrangement of the film. Its form is of a sort that usually isn't the lowest at this charge.", "r²SCAN": 434.0, "LAK": 428.0, "HSE06": 452.0}, {"member": "cell 3, site 136, In 37 (5 O and 1 H)", "note": "Its form leaves a lasting rearrangement of the film. Its form is of a sort that usually isn't the lowest at this charge.", "r²SCAN": 245.0, "LAK": 245.0, "HSE06": 257.0}, {"member": "cell 3, site 154, In 31 (5 O and 1 H)", "note": "Its form leaves a lasting rearrangement of the film. Its form is of a sort that usually isn't the lowest at this charge.", "r²SCAN": 166.0, "LAK": 165.0, "HSE06": 172.0}, {"member": "cell 3, site 71, In 32 (4 O and 1 H)", "note": "Its form is of a sort that usually isn't the lowest at this charge.", "r²SCAN": 315.0, "LAK": 315.0, "HSE06": 334.0}, {"member": "cell 4, site 114, In 28 (5 O and 1 H)", "note": "Its form is of a sort that usually isn't the lowest at this charge.", "r²SCAN": 337.0, "LAK": 340.0, "HSE06": 355.0}, {"member": "cell 4, site 160, In 34 (5 O and 1 H)", "note": "Its form is of a sort that usually isn't the lowest at this charge.", "r²SCAN": 306.0, "LAK": 305.0, "HSE06": 322.0}, {"member": "cell 5, site 126, In 28 (5 O and 1 H)", "note": "Its form is of a sort that usually isn't the lowest at this charge.", "r²SCAN": 289.0, "LAK": 287.0, "HSE06": 303.0}, {"member": "cell 5, site 99, In 39 (5 O and 1 H)", "note": "Its form is of a sort that usually isn't the lowest at this charge.", "r²SCAN": 215.0, "LAK": 214.0, "HSE06": 224.0}, {"member": "cell 6, site 158, In 17 (4 O and 1 H)", "note": "Its form is of a sort that usually isn't the lowest at this charge.", "r²SCAN": 148.0, "LAK": 148.0, "HSE06": 154.0}, {"member": "cell 6, site 84, In 36 (5 O and 1 H)", "note": "Its form is of a sort that usually isn't the lowest at this charge.", "r²SCAN": 323.0, "LAK": 323.0, "HSE06": 339.0}, {"member": "cell 7, site 113, In 14 (5 O and 1 H)", "note": "Its form is of a sort that usually isn't the lowest at this charge.", "r²SCAN": 242.0, "LAK": 241.0, "HSE06": 260.0}, {"member": "cell 7, site 151, In 7 (5 O and 1 H)", "note": "Its form is of a sort that usually isn't the lowest at this charge.", "r²SCAN": 343.0, "LAK": 341.0, "HSE06": 357.0}, {"member": "cell 8, site 108, In 22 (5 O and 1 H)", "note": "Its form is of a sort that usually isn't the lowest at this charge.", "r²SCAN": 129.0, "LAK": 129.0, "HSE06": 134.0}, {"member": "cell 8, site 148, In 30 (5 O and 1 H)", "note": "Its form leaves a lasting rearrangement of the film. Its form is of a sort that usually isn't the lowest at this charge. Its form relaxes to another structure in HSE06.", "r²SCAN": 320.0, "LAK": 320.0, "HSE06": 338.0}], "agreement": {"margin": 2.0, "all methods": {"on_each_member's_sign": {"agree": 18, "disagree": 0}, "on_each_pair's_order": {"agree": 150, "disagree": 1, "too_close_to_tell": 2}}, "LAK against r²SCAN": {"on_each_member's_sign": {"agree": 18, "disagree": 0}, "on_each_pair's_order": {"agree": 152, "disagree": 0, "too_close_to_tell": 1}, "mean_difference": -1.0, "mean_absolute_difference_as_percent_of_the_mean_size": 0.5, "mean_absolute_difference_in_changes_between_members_as_percent_of_their_mean_size": 2.0}, "HSE06 against r²SCAN": {"on_each_member's_sign": {"agree": 18, "disagree": 0}, "on_each_pair's_order": {"agree": 150, "disagree": 1, "too_close_to_tell": 2}, "mean_difference": 13.7, "mean_absolute_difference_as_percent_of_the_mean_size": 5.1, "mean_absolute_difference_in_changes_between_members_as_percent_of_their_mean_size": 5.6}}}, {"quantity": "the size of ¹¹⁵In's C_Q at a metal with a share of the trapped electrons at charge −1 (with two electrons trapped on metals), in MHz", "methods_and_checks": ["Plane-wave PAW DFT in VASP 6.6.1, with the potentials In_d, Ga_d_GW, Zn, O and H, at 450 eV, in a periodic amorphous cell of about 72 metal atoms, made self-consistent at the one k-point (¼, ¼, ¼). Each run begins with a rough one in PBEsol, which in a charged cell gives a BRMIX warning, as it starts from neutral atoms. Every run is a single point at a structure that r²SCAN relaxed in our DFT code, in a cell that a learned potential had quenched. A defect's structure is a minimum from a search about one site. It needn't be the lowest there, nor its charge the stable one. The cell has one defect for about 100 O, and a uniform background cancels any charge. Its O are matched to the perfect film's by the least movement, which also names any vacant site, and a distance from the defect is from the nearest of that site and its H. r²SCAN and LAK are meta-GGAs, and HSE06 is a screened hybrid. A quadrupole coupling, as NMR sees it, is C_Q = eQV_zz/h, where V_zz is the largest principal value in size of the electric field gradient at the nucleus, with the atoms at rest and no spin. η is that tensor's asymmetry, from 0 to 1, and near 1 the sign of C_Q means little. Q is 2.85783 for ²H, −25.58 for ¹⁷O, 772 for ¹¹⁵In, 107 for ⁷¹Ga and 122 for ⁶⁷Zn, in mb (Pyykkö, Mol. Phys. 116, 1328, 2018), the last good to 8%. The cores are frozen, so their polarisation is left out. The atoms described are any H, any hydroxyl's O, the nearest metal to any H on metal and, where electrons are trapped, the nearby metal or pair of metals whose spheres gain most s electrons in r²SCAN. Beside an H, those must also match the metals that hold the electrons in our DFT code. If that leaves no O or no metal, the most changed one is added, which is that within 4 Å whose 1s level the defect moves most, up or down. In, Ga and Zn count as bonded to O within 2.65, 2.35 and 2.5 Å, and to H within 2.45, 2.2 and 2.25, and H to O within 1.3. Against PySCF's r²SCAN with all electrons in 11 small molecules, the gradients at In, Ga and Zn were on average 10 to 12% too small with the usual potentials, and 2 to 4% with semicore ones, which free the next s and p shells. With either they were about 4% too small at O, and 3% too large at H. In four cells of amorphous InGaZnO₄, semicore potentials raised In's by 10%, Ga's by 9% and Zn's by 4%. No value here is corrected for that. In five defects' cells with the usual potentials, a cutoff of 600 eV or four k-points moved an element's in r²SCAN by under 1% on average. No larger cell was tried, and no second code has repeated a film. Against seven measured couplings of Zn, Ga and O in crystalline oxides and hydroxides, r²SCAN's median miss was 20%, which misses our bar of 15%, LAK's 20% and HSE06's 18%. r²SCAN's were 20 to 26% too small at three Ga, 43% at the one Zn, and up to 17% too large at three O. With semicore potentials, which we tried afterwards, its median miss was 18%. We found none at In or H, or in a film."], "members": [{"member": "cell 1, site 112, In 24 (3 O)", "note": "Its form is of a sort that in HSE06 is almost never as stable as charge +1, except in Ga-rich films with no In.", "r²SCAN": 279.0, "LAK": 294.0, "HSE06": 304.0}, {"member": "cell 1, site 124, In 21 (5 O)", "note": "Its form is shallow in r²SCAN, and may ionise in a larger cell. Its form leaves a lasting rearrangement of the film. Its form is of a sort that in HSE06 is almost never as stable as charge +1, except in Ga-rich films with no In.", "r²SCAN": 132.0, "LAK": 133.0, "HSE06": 140.0}, {"member": "cell 1, site 124, In 25 (4 O)", "note": "Its form is shallow in r²SCAN, and may ionise in a larger cell. Its form leaves a lasting rearrangement of the film. Its form is of a sort that in HSE06 is almost never as stable as charge +1, except in Ga-rich films with no In.", "r²SCAN": 174.0, "LAK": 194.0, "HSE06": 198.0}, {"member": "cell 1, site 127, In 13 (3 O)", "note": "Its form leaves a lasting rearrangement of the film. Its form lies over another that a wider search found at its site. Its form is of a sort that in HSE06 is almost never as stable as charge +1, except in Ga-rich films with no In.", "r²SCAN": 448.0, "LAK": 463.0, "HSE06": 476.0}, {"member": "cell 1, site 127, In 15 (5 O)", "note": "Its form leaves a lasting rearrangement of the film. Its form lies over another that a wider search found at its site. Its form is of a sort that in HSE06 is almost never as stable as charge +1, except in Ga-rich films with no In.", "r²SCAN": 132.0, "LAK": 132.0, "HSE06": 142.0}, {"member": "cell 1, site 95, In 3 (4 O)", "note": "Its form is shallow in r²SCAN, and may ionise in a larger cell. Its form leaves a lasting rearrangement of the film. Its form is of a sort that in HSE06 is almost never as stable as charge +1, except in Ga-rich films with no In.", "r²SCAN": 393.0, "LAK": 408.0, "HSE06": 422.0}, {"member": "cell 2, site 106, In 21 (5 O)", "note": "Its form leaves a lasting rearrangement of the film. Its form is of a sort that in HSE06 is almost never as stable as charge +1, except in Ga-rich films with no In.", "r²SCAN": 219.0, "LAK": 209.0, "HSE06": 228.0}, {"member": "cell 2, site 106, In 5 (4 O)", "note": "Its form leaves a lasting rearrangement of the film. Its form is of a sort that in HSE06 is almost never as stable as charge +1, except in Ga-rich films with no In.", "r²SCAN": 405.0, "LAK": 421.0, "HSE06": 428.0}, {"member": "cell 2, site 159, In 38 (4 O)", "note": "Its form is shallow in r²SCAN, and may ionise in a larger cell. Its form is of a sort that in HSE06 is almost never as stable as charge +1, except in Ga-rich films with no In.", "r²SCAN": 333.0, "LAK": 347.0, "HSE06": 350.0}, {"member": "cell 2, site 160, In 28 (5 O)", "note": "Its form is shallow in r²SCAN, and may ionise in a larger cell. Its form is of a sort that in HSE06 is almost never as stable as charge +1, except in Ga-rich films with no In.", "r²SCAN": 162.0, "LAK": 178.0, "HSE06": 180.0}, {"member": "cell 2, site 72, In 1 (3 O)", "note": "Its form is of a sort that in HSE06 is almost never as stable as charge +1, except in Ga-rich films with no In.", "r²SCAN": 383.0, "LAK": 381.0, "HSE06": 399.0}, {"member": "cell 3, site 136, In 1 (5 O)", "note": "Its form is shallow in r²SCAN, and may ionise in a larger cell. Its form leaves a lasting rearrangement of the film. Its form lies over another that a wider search found at its site. Its form is of a sort that in HSE06 is almost never as stable as charge +1, except in Ga-rich films with no In.", "r²SCAN": 251.0, "LAK": 267.0, "HSE06": 273.0}, {"member": "cell 3, site 136, In 29 (4 O)", "note": "Its form is shallow in r²SCAN, and may ionise in a larger cell. Its form leaves a lasting rearrangement of the film. Its form lies over another that a wider search found at its site. Its form is of a sort that in HSE06 is almost never as stable as charge +1, except in Ga-rich films with no In.", "r²SCAN": 217.0, "LAK": 223.0, "HSE06": 232.0}, {"member": "cell 3, site 71, In 32 (3 O)", "note": "Its form is shallow in r²SCAN, and may ionise in a larger cell. Its form leaves a lasting rearrangement of the film. Its form is of a sort that in HSE06 is almost never as stable as charge +1, except in Ga-rich films with no In.", "r²SCAN": 273.0, "LAK": 279.0, "HSE06": 284.0}, {"member": "cell 4, site 114, In 28 (4 O)", "note": "Its form leaves a lasting rearrangement of the film. Its form is of a sort that in HSE06 is almost never as stable as charge +1, except in Ga-rich films with no In.", "r²SCAN": 403.0, "LAK": 414.0, "HSE06": 428.0}, {"member": "cell 4, site 144, In 6 (4 O)", "note": "Its form is shallow in r²SCAN, and may ionise in a larger cell. Its form lies over another that a wider search found at its site. Its form is of a sort that in HSE06 is almost never as stable as charge +1, except in Ga-rich films with no In.", "r²SCAN": 157.0, "LAK": 164.0, "HSE06": 170.0}, {"member": "cell 4, site 93, In 15 (4 O)", "note": "Its form is shallow in r²SCAN, and may ionise in a larger cell. Its form leaves a lasting rearrangement of the film. Its form is of a sort that in HSE06 is almost never as stable as charge +1, except in Ga-rich films with no In.", "r²SCAN": 277.0, "LAK": 299.0, "HSE06": 304.0}, {"member": "cell 4, site 93, In 30 (4 O)", "note": "Its form is shallow in r²SCAN, and may ionise in a larger cell. Its form leaves a lasting rearrangement of the film. Its form is of a sort that in HSE06 is almost never as stable as charge +1, except in Ga-rich films with no In.", "r²SCAN": 201.0, "LAK": 211.0, "HSE06": 214.0}, {"member": "cell 5, site 107, In 39 (4 O)", "note": "Its form is of a sort that in HSE06 is almost never as stable as charge +1, except in Ga-rich films with no In.", "r²SCAN": 304.0, "LAK": 319.0, "HSE06": 325.0}, {"member": "cell 5, site 107, In 4 (5 O)", "note": "Its form is of a sort that in HSE06 is almost never as stable as charge +1, except in Ga-rich films with no In.", "r²SCAN": 186.0, "LAK": 194.0, "HSE06": 202.0}, {"member": "cell 5, site 117, In 12 (3 O)", "note": "Its form is shallow in r²SCAN, and may ionise in a larger cell. Its form lies over another that a wider search found at its site. Its form is of a sort that in HSE06 is almost never as stable as charge +1, except in Ga-rich films with no In. Its form relaxes to another structure in HSE06.", "r²SCAN": 297.0, "LAK": 311.0, "HSE06": 317.0}, {"member": "cell 5, site 126, In 0 (4 O)", "note": "Its form is shallow in r²SCAN, and may ionise in a larger cell. Its form leaves a lasting rearrangement of the film. Its form is of a sort that in HSE06 is almost never as stable as charge +1, except in Ga-rich films with no In.", "r²SCAN": 139.0, "LAK": 132.0, "HSE06": 142.0}, {"member": "cell 5, site 99, In 30 (3 O)", "note": "Its form leaves a lasting rearrangement of the film. Its form is of a sort that in HSE06 is almost never as stable as charge +1, except in Ga-rich films with no In.", "r²SCAN": 275.0, "LAK": 286.0, "HSE06": 296.0}, {"member": "cell 6, site 152, In 17 (4 O)", "note": "Its form leaves a lasting rearrangement of the film. Its form lies over another that a wider search found at its site. Its form is of a sort that in HSE06 is almost never as stable as charge +1, except in Ga-rich films with no In.", "r²SCAN": 372.0, "LAK": 375.0, "HSE06": 395.0}, {"member": "cell 6, site 152, In 40 (3 O)", "note": "Its form leaves a lasting rearrangement of the film. Its form lies over another that a wider search found at its site. Its form is of a sort that in HSE06 is almost never as stable as charge +1, except in Ga-rich films with no In.", "r²SCAN": 272.0, "LAK": 277.0, "HSE06": 293.0}, {"member": "cell 6, site 158, In 40 (3 O)", "note": "Its form is shallow in r²SCAN, and may ionise in a larger cell. Its form lies over another that a wider search found at its site. Its form is of a sort that in HSE06 is almost never as stable as charge +1, except in Ga-rich films with no In.", "r²SCAN": 323.0, "LAK": 336.0, "HSE06": 344.0}, {"member": "cell 6, site 158, from a search of the whole cell, In 16 (4 O)", "note": "Its form leaves a lasting rearrangement of the film. Its form is of a sort that in HSE06 is almost never as stable as charge +1, except in Ga-rich films with no In.", "r²SCAN": 355.0, "LAK": 371.0, "HSE06": 376.0}, {"member": "cell 6, site 158, from a search of the whole cell, In 33 (5 O)", "note": "Its form leaves a lasting rearrangement of the film. Its form is of a sort that in HSE06 is almost never as stable as charge +1, except in Ga-rich films with no In.", "r²SCAN": 108.0, "LAK": 121.0, "HSE06": 116.0}, {"member": "cell 6, site 84, In 24 (5 O)", "note": "Its form is shallow in r²SCAN, and may ionise in a larger cell. Its form leaves a lasting rearrangement of the film. Its form is of a sort that in HSE06 is almost never as stable as charge +1, except in Ga-rich films with no In.", "r²SCAN": 219.0, "LAK": 235.0, "HSE06": 240.0}, {"member": "cell 7, site 113, In 36 (3 O)", "note": "Its form is of a sort that in HSE06 is almost never as stable as charge +1, except in Ga-rich films with no In.", "r²SCAN": 418.0, "LAK": 427.0, "HSE06": 445.0}, {"note": "Its form is shallow in r²SCAN, and may ionise in a larger cell. Its form lies over another that a wider search found at its site. Its form is of a sort that in HSE06 is almost never as stable as charge +1, except in Ga-rich films with no In.", "r²SCAN": 285.0, "LAK": 296.0, "HSE06": 309.0}, {"note": "Its form is shallow in r²SCAN, and may ionise in a larger cell. Its form lies over another that a wider search found at its site. Its form is of a sort that in HSE06 is almost never as stable as charge +1, except in Ga-rich films with no In.", "r²SCAN": 278.0, "LAK": 281.0, "HSE06": 296.0}, {"member": "cell 7, site 124, In 12 (4 O)", "note": "Its form is shallow in r²SCAN, and may ionise in a larger cell. Its form is of a sort that in HSE06 is almost never as stable as charge +1, except in Ga-rich films with no In.", "r²SCAN": 159.0, "LAK": 171.0, "HSE06": 174.0}, {"member": "cell 8, site 108, In 22 (4 O)", "note": "Its form is shallow in r²SCAN, and may ionise in a larger cell. Its form is of a sort that in HSE06 is almost never as stable as charge +1, except in Ga-rich films with no In.", "r²SCAN": 400.0, "LAK": 409.0, "HSE06": 423.0}, {"member": "cell 8, site 110, In 19 (3 O)", "note": "Its form is shallow in r²SCAN, and may ionise in a larger cell. Its form leaves a lasting rearrangement of the film. Its form is of a sort that in HSE06 is almost never as stable as charge +1, except in Ga-rich films with no In.", "r²SCAN": 153.0, "LAK": 172.0, "HSE06": 166.0}, {"member": "cell 8, site 123, In 11 (3 O)", "note": "Its form leaves a lasting rearrangement of the film. Its form is of a sort that in HSE06 is almost never as stable as charge +1, except in Ga-rich films with no In.", "r²SCAN": 416.0, "LAK": 426.0, "HSE06": 440.0}, {"member": "cell 8, site 148, In 0 (5 O)", "note": "Its form is of a sort that in HSE06 is almost never as stable as charge +1, except in Ga-rich films with no In.", "r²SCAN": 247.0, "LAK": 250.0, "HSE06": 264.0}, {"member": "cell 8, site 148, In 19 (3 O)", "note": "Its form is of a sort that in HSE06 is almost never as stable as charge +1, except in Ga-rich films with no In.", "r²SCAN": 250.0, "LAK": 266.0, "HSE06": 268.0}], "agreement": {"margin": 2.0, "all methods": {"on_each_member's_sign": {"agree": 38, "disagree": 0}, "on_each_pair's_order": {"agree": 678, "disagree": 3, "too_close_to_tell": 22}}, "LAK against r²SCAN": {"on_each_member's_sign": {"agree": 38, "disagree": 0}, "on_each_pair's_order": {"agree": 678, "disagree": 3, "too_close_to_tell": 22}, "mean_difference": 9.92, "mean_absolute_difference_as_percent_of_the_mean_size": 4.0, "mean_absolute_difference_in_changes_between_members_as_percent_of_their_mean_size": 7.1}, "HSE06 against r²SCAN": {"on_each_member's_sign": {"agree": 38, "disagree": 0}, "on_each_pair's_order": {"agree": 685, "disagree": 0, "too_close_to_tell": 18}, "mean_difference": 18.6, "mean_absolute_difference_as_percent_of_the_mean_size": 6.9, "mean_absolute_difference_in_changes_between_members_as_percent_of_their_mean_size": 6.4}}}, {"quantity": "the size of ¹¹⁵In's C_Q at the most changed metal within 4 Å at charge +1, in MHz", "methods_and_checks": ["Plane-wave PAW DFT in VASP 6.6.1, with the potentials In_d, Ga_d_GW, Zn, O and H, at 450 eV, in a periodic amorphous cell of about 72 metal atoms, made self-consistent at the one k-point (¼, ¼, ¼). Each run begins with a rough one in PBEsol, which in a charged cell gives a BRMIX warning, as it starts from neutral atoms. Every run is a single point at a structure that r²SCAN relaxed in our DFT code, in a cell that a learned potential had quenched. A defect's structure is a minimum from a search about one site. It needn't be the lowest there, nor its charge the stable one. The cell has one defect for about 100 O, and a uniform background cancels any charge. Its O are matched to the perfect film's by the least movement, which also names any vacant site, and a distance from the defect is from the nearest of that site and its H. r²SCAN and LAK are meta-GGAs, and HSE06 is a screened hybrid. A quadrupole coupling, as NMR sees it, is C_Q = eQV_zz/h, where V_zz is the largest principal value in size of the electric field gradient at the nucleus, with the atoms at rest and no spin. η is that tensor's asymmetry, from 0 to 1, and near 1 the sign of C_Q means little. Q is 2.85783 for ²H, −25.58 for ¹⁷O, 772 for ¹¹⁵In, 107 for ⁷¹Ga and 122 for ⁶⁷Zn, in mb (Pyykkö, Mol. Phys. 116, 1328, 2018), the last good to 8%. The cores are frozen, so their polarisation is left out. The atoms described are any H, any hydroxyl's O, the nearest metal to any H on metal and, where electrons are trapped, the nearby metal or pair of metals whose spheres gain most s electrons in r²SCAN. Beside an H, those must also match the metals that hold the electrons in our DFT code. If that leaves no O or no metal, the most changed one is added, which is that within 4 Å whose 1s level the defect moves most, up or down. In, Ga and Zn count as bonded to O within 2.65, 2.35 and 2.5 Å, and to H within 2.45, 2.2 and 2.25, and H to O within 1.3. Against PySCF's r²SCAN with all electrons in 11 small molecules, the gradients at In, Ga and Zn were on average 10 to 12% too small with the usual potentials, and 2 to 4% with semicore ones, which free the next s and p shells. With either they were about 4% too small at O, and 3% too large at H. In four cells of amorphous InGaZnO₄, semicore potentials raised In's by 10%, Ga's by 9% and Zn's by 4%. No value here is corrected for that. In five defects' cells with the usual potentials, a cutoff of 600 eV or four k-points moved an element's in r²SCAN by under 1% on average. No larger cell was tried, and no second code has repeated a film. Against seven measured couplings of Zn, Ga and O in crystalline oxides and hydroxides, r²SCAN's median miss was 20%, which misses our bar of 15%, LAK's 20% and HSE06's 18%. r²SCAN's were 20 to 26% too small at three Ga, 43% at the one Zn, and up to 17% too large at three O. With semicore potentials, which we tried afterwards, its median miss was 18%. We found none at In or H, or in a film."], "members": [{"member": "cell 1, site 112, In 9 (5 O)", "r²SCAN": 187.0, "LAK": 187.0, "HSE06": 199.0}, {"member": "cell 1, site 127, In 15 (6 O)", "r²SCAN": 243.0, "LAK": 243.0, "HSE06": 255.0}, {"member": "cell 2, site 106, In 29 (6 O)", "r²SCAN": 151.0, "LAK": 150.0, "HSE06": 161.0}, {"member": "cell 2, site 159, In 38 (5 O)", "note": "Its form leaves a lasting rearrangement of the film.", "r²SCAN": 314.0, "LAK": 309.0, "HSE06": 330.0}, {"member": "cell 2, site 160, In 2 (5 O)", "r²SCAN": 176.0, "LAK": 174.0, "HSE06": 185.0}, {"member": "cell 3, site 118, In 19 (6 O)", "r²SCAN": 164.0, "LAK": 161.0, "HSE06": 170.0}, {"member": "cell 3, site 136, In 3 (4 O)", "r²SCAN": 298.0, "LAK": 296.0, "HSE06": 319.0}, {"member": "cell 3, site 154, In 28 (6 O)", "r²SCAN": 295.0, "LAK": 293.0, "HSE06": 309.0}, {"member": "cell 4, site 114, In 10 (5 O)", "r²SCAN": 283.0, "LAK": 279.0, "HSE06": 301.0}, {"member": "cell 4, site 160, In 26 (6 O)", "r²SCAN": 185.0, "LAK": 183.0, "HSE06": 196.0}, {"member": "cell 4, site 93, In 41 (6 O)", "r²SCAN": 305.0, "LAK": 302.0, "HSE06": 321.0}, {"member": "cell 5, site 107, In 13 (6 O)", "note": "Its form leaves a lasting rearrangement of the film. Its form lies over another that a wider search found at its site. Its form relaxes to another structure in HSE06.", "r²SCAN": 237.0, "LAK": 233.0, "HSE06": 250.0}, {"member": "cell 5, site 117, In 41 (5 O)", "r²SCAN": 383.0, "LAK": 379.0, "HSE06": 401.0}, {"member": "cell 5, site 126, In 0 (6 O)", "r²SCAN": 219.0, "LAK": 218.0, "HSE06": 230.0}, {"member": "cell 5, site 99, In 16 (5 O)", "r²SCAN": 179.0, "LAK": 178.0, "HSE06": 190.0}, {"member": "cell 6, site 158, In 39 (5 O)", "r²SCAN": 231.0, "LAK": 228.0, "HSE06": 244.0}, {"member": "cell 6, site 84, In 33 (6 O)", "r²SCAN": 240.0, "LAK": 239.0, "HSE06": 251.0}, {"note": "Its form leaves a lasting rearrangement of the film.", "r²SCAN": 146.0, "LAK": 144.0, "HSE06": 154.0}, {"member": "cell 7, site 124, In 30 (6 O)", "r²SCAN": 147.0, "LAK": 147.0, "HSE06": 155.0}, {"member": "cell 7, site 151, In 16 (6 O)", "note": "Its form leaves a lasting rearrangement of the film.", "r²SCAN": 209.0, "LAK": 208.0, "HSE06": 221.0}, {"member": "cell 8, site 110, In 18 (6 O)", "r²SCAN": 181.0, "LAK": 178.0, "HSE06": 192.0}, {"member": "cell 8, site 123, In 35 (5 O)", "r²SCAN": 196.0, "LAK": 193.0, "HSE06": 208.0}], "agreement": {"margin": 2.0, "all methods": {"on_each_member's_sign": {"agree": 22, "disagree": 0}, "on_each_pair's_order": {"agree": 226, "disagree": 0, "too_close_to_tell": 5}}, "LAK against r²SCAN": {"on_each_member's_sign": {"agree": 22, "disagree": 0}, "on_each_pair's_order": {"agree": 228, "disagree": 0, "too_close_to_tell": 3}, "mean_difference": -2.14, "mean_absolute_difference_as_percent_of_the_mean_size": 0.9, "mean_absolute_difference_in_changes_between_members_as_percent_of_their_mean_size": 2.3}, "HSE06 against r²SCAN": {"on_each_member's_sign": {"agree": 22, "disagree": 0}, "on_each_pair's_order": {"agree": 226, "disagree": 0, "too_close_to_tell": 5}, "mean_difference": 12.4, "mean_absolute_difference_as_percent_of_the_mean_size": 5.5, "mean_absolute_difference_in_changes_between_members_as_percent_of_their_mean_size": 5.5}}}, {"quantity": "the size of ¹⁷O's C_Q at a hydroxyl's O at charge −1 (with two electrons trapped on metals), in MHz", "methods_and_checks": ["Plane-wave PAW DFT in VASP 6.6.1, with the potentials In_d, Ga_d_GW, Zn, O and H, at 450 eV, in a periodic amorphous cell of about 72 metal atoms, made self-consistent at the one k-point (¼, ¼, ¼). Each run begins with a rough one in PBEsol, which in a charged cell gives a BRMIX warning, as it starts from neutral atoms. Every run is a single point at a structure that r²SCAN relaxed in our DFT code, in a cell that a learned potential had quenched. A defect's structure is a minimum from a search about one site. It needn't be the lowest there, nor its charge the stable one. The cell has one defect for about 100 O, and a uniform background cancels any charge. Its O are matched to the perfect film's by the least movement, which also names any vacant site, and a distance from the defect is from the nearest of that site and its H. r²SCAN and LAK are meta-GGAs, and HSE06 is a screened hybrid. A quadrupole coupling, as NMR sees it, is C_Q = eQV_zz/h, where V_zz is the largest principal value in size of the electric field gradient at the nucleus, with the atoms at rest and no spin. η is that tensor's asymmetry, from 0 to 1, and near 1 the sign of C_Q means little. Q is 2.85783 for ²H, −25.58 for ¹⁷O, 772 for ¹¹⁵In, 107 for ⁷¹Ga and 122 for ⁶⁷Zn, in mb (Pyykkö, Mol. Phys. 116, 1328, 2018), the last good to 8%. The cores are frozen, so their polarisation is left out. The atoms described are any H, any hydroxyl's O, the nearest metal to any H on metal and, where electrons are trapped, the nearby metal or pair of metals whose spheres gain most s electrons in r²SCAN. Beside an H, those must also match the metals that hold the electrons in our DFT code. If that leaves no O or no metal, the most changed one is added, which is that within 4 Å whose 1s level the defect moves most, up or down. In, Ga and Zn count as bonded to O within 2.65, 2.35 and 2.5 Å, and to H within 2.45, 2.2 and 2.25, and H to O within 1.3. Against PySCF's r²SCAN with all electrons in 11 small molecules, the gradients at In, Ga and Zn were on average 10 to 12% too small with the usual potentials, and 2 to 4% with semicore ones, which free the next s and p shells. With either they were about 4% too small at O, and 3% too large at H. In four cells of amorphous InGaZnO₄, semicore potentials raised In's by 10%, Ga's by 9% and Zn's by 4%. No value here is corrected for that. In five defects' cells with the usual potentials, a cutoff of 600 eV or four k-points moved an element's in r²SCAN by under 1% on average. No larger cell was tried, and no second code has repeated a film. Against seven measured couplings of Zn, Ga and O in crystalline oxides and hydroxides, r²SCAN's median miss was 20%, which misses our bar of 15%, LAK's 20% and HSE06's 18%. r²SCAN's were 20 to 26% too small at three Ga, 43% at the one Zn, and up to 17% too large at three O. With semicore potentials, which we tried afterwards, its median miss was 18%. We found none at In or H, or in a film."], "members": [{"member": "cell 1, site 112, O 130 (In2)", "note": "Its form is of a sort that in HSE06 is almost never as stable as charge +1, except in Ga-rich films with no In.", "r²SCAN": 6.35, "LAK": 6.27, "HSE06": 6.51}, {"member": "cell 1, site 124, O 124 (In2Zn)", "note": "Its form is shallow in r²SCAN, and may ionise in a larger cell. Its form leaves a lasting rearrangement of the film. Its form is of a sort that in HSE06 is almost never as stable as charge +1, except in Ga-rich films with no In.", "r²SCAN": 6.6, "LAK": 6.96, "HSE06": 6.67}, {"note": "Its form leaves a lasting rearrangement of the film. Its form lies over another that a wider search found at its site. Its form is of a sort that in HSE06 is almost never as stable as charge +1, except in Ga-rich films with no In.", "r²SCAN": 6.22, "LAK": 6.58, "HSE06": 6.21}, {"member": "cell 1, site 95, O 133 (GaZn)", "note": "Its form is shallow in r²SCAN, and may ionise in a larger cell. Its form leaves a lasting rearrangement of the film. Its form is of a sort that in HSE06 is almost never as stable as charge +1, except in Ga-rich films with no In.", "r²SCAN": 6.57, "LAK": 6.42, "HSE06": 6.72}, {"member": "cell 2, site 106, O 164 (In3)", "note": "Its form leaves a lasting rearrangement of the film. Its form is of a sort that in HSE06 is almost never as stable as charge +1, except in Ga-rich films with no In.", "r²SCAN": 4.78, "LAK": 5.09, "HSE06": 4.76}, {"member": "cell 2, site 159, O 141 (In2Zn)", "note": "Its form is shallow in r²SCAN, and may ionise in a larger cell. Its form is of a sort that in HSE06 is almost never as stable as charge +1, except in Ga-rich films with no In.", "r²SCAN": 5.41, "LAK": 5.73, "HSE06": 5.48}, {"member": "cell 2, site 160, O 113 (In2)", "note": "Its form is shallow in r²SCAN, and may ionise in a larger cell. Its form is of a sort that in HSE06 is almost never as stable as charge +1, except in Ga-rich films with no In.", "r²SCAN": 7.26, "LAK": 7.06, "HSE06": 7.42}, {"member": "cell 2, site 72, O 119 (In2)", "note": "Its form is of a sort that in HSE06 is almost never as stable as charge +1, except in Ga-rich films with no In.", "r²SCAN": 5.58, "LAK": 5.78, "HSE06": 5.62}, {"member": "cell 3, site 118, O 118 (InZn2)", "note": "Its form is shallow in r²SCAN, and may ionise in a larger cell. Its form is of a sort that in HSE06 is almost never as stable as charge +1, except in Ga-rich films with no In.", "r²SCAN": 4.77, "LAK": 5.16, "HSE06": 4.77}, {"member": "cell 3, site 136, O 96 (In2Zn)", "note": "Its form is shallow in r²SCAN, and may ionise in a larger cell. Its form leaves a lasting rearrangement of the film. Its form lies over another that a wider search found at its site. Its form is of a sort that in HSE06 is almost never as stable as charge +1, except in Ga-rich films with no In.", "r²SCAN": 2.95, "LAK": 3.16}, {"member": "cell 3, site 154, O 120 (In2)", "note": "Its form is of a sort that in HSE06 is almost never as stable as charge +1, except in Ga-rich films with no In.", "r²SCAN": 6.53, "LAK": 6.83, "HSE06": 6.46}, {"member": "cell 3, site 71, O 151 (In2)", "note": "Its form is shallow in r²SCAN, and may ionise in a larger cell. Its form leaves a lasting rearrangement of the film. Its form is of a sort that in HSE06 is almost never as stable as charge +1, except in Ga-rich films with no In.", "r²SCAN": 6.93, "LAK": 7.18, "HSE06": 6.93}, {"member": "cell 4, site 114, O 81 (In3)", "note": "Its form leaves a lasting rearrangement of the film. Its form is of a sort that in HSE06 is almost never as stable as charge +1, except in Ga-rich films with no In.", "r²SCAN": 6.77, "LAK": 7.09, "HSE06": 6.75}, {"member": "cell 4, site 144, O 144 (InZn2)", "note": "Its form is shallow in r²SCAN, and may ionise in a larger cell. Its form lies over another that a wider search found at its site. Its form is of a sort that in HSE06 is almost never as stable as charge +1, except in Ga-rich films with no In.", "r²SCAN": 3.09, "LAK": 3.49, "HSE06": 3.09}, {"member": "cell 4, site 160, O 98 (InGa)", "note": "Its form is shallow in r²SCAN, and may ionise in a larger cell. Its form leaves a lasting rearrangement of the film. Its form lies over another that a wider search found at its site. Its form is of a sort that in HSE06 is almost never as stable as charge +1, except in Ga-rich films with no In.", "r²SCAN": 7.44, "LAK": 7.13, "HSE06": 7.64}, {"member": "cell 4, site 93, O 74 (In2Ga)", "note": "Its form is shallow in r²SCAN, and may ionise in a larger cell. Its form leaves a lasting rearrangement of the film. Its form is of a sort that in HSE06 is almost never as stable as charge +1, except in Ga-rich films with no In.", "r²SCAN": 5.75, "LAK": 6.2, "HSE06": 5.69}, {"member": "cell 5, site 107, O 111 (InZn2)", "note": "Its form is of a sort that in HSE06 is almost never as stable as charge +1, except in Ga-rich films with no In.", "r²SCAN": 2.8, "LAK": 2.98, "HSE06": 2.89}, {"member": "cell 5, site 117, O 117 (In2)", "note": "Its form is shallow in r²SCAN, and may ionise in a larger cell. Its form lies over another that a wider search found at its site. Its form is of a sort that in HSE06 is almost never as stable as charge +1, except in Ga-rich films with no In. Its form relaxes to another structure in HSE06.", "r²SCAN": 5.15, "LAK": 5.45, "HSE06": 5.18}, {"member": "cell 5, site 126, O 139 (InGa2)", "note": "Its form is shallow in r²SCAN, and may ionise in a larger cell. Its form leaves a lasting rearrangement of the film. Its form is of a sort that in HSE06 is almost never as stable as charge +1, except in Ga-rich films with no In.", "r²SCAN": 6.09, "LAK": 6.27, "HSE06": 6.14}, {"member": "cell 5, site 99, O 137 (In2Zn)", "note": "Its form leaves a lasting rearrangement of the film. Its form is of a sort that in HSE06 is almost never as stable as charge +1, except in Ga-rich films with no In.", "r²SCAN": 5.16, "LAK": 5.45, "HSE06": 5.22}, {"member": "cell 6, site 152, O 117 (In2Zn)", "note": "Its form leaves a lasting rearrangement of the film. Its form lies over another that a wider search found at its site. Its form is of a sort that in HSE06 is almost never as stable as charge +1, except in Ga-rich films with no In.", "r²SCAN": 6.29, "LAK": 6.59, "HSE06": 6.31}, {"member": "cell 6, site 158, O 134 (In2Zn)", "note": "Its form is shallow in r²SCAN, and may ionise in a larger cell. Its form lies over another that a wider search found at its site. Its form is of a sort that in HSE06 is almost never as stable as charge +1, except in Ga-rich films with no In.", "r²SCAN": 5.85, "LAK": 6.2, "HSE06": 5.97}, {"member": "cell 6, site 158, from a search of the whole cell, O 98 (Ga2)", "note": "Its form leaves a lasting rearrangement of the film. Its form is of a sort that in HSE06 is almost never as stable as charge +1, except in Ga-rich films with no In.", "r²SCAN": 6.68, "LAK": 6.49, "HSE06": 6.86}, {"member": "cell 6, site 71, O 71 (InGaZn)", "note": "Its form leaves a lasting rearrangement of the film. Its form lies over another that a wider search found at its site. Its form is of a sort that in HSE06 is almost never as stable as charge +1, except in Ga-rich films with no In.", "r²SCAN": 4.14, "LAK": 4.33, "HSE06": 4.21}, {"member": "cell 6, site 84, O 101 (In2)", "note": "Its form is shallow in r²SCAN, and may ionise in a larger cell. Its form leaves a lasting rearrangement of the film. Its form is of a sort that in HSE06 is almost never as stable as charge +1, except in Ga-rich films with no In.", "r²SCAN": 4.32, "LAK": 4.74, "HSE06": 4.35}, {"member": "cell 7, site 113, O 109 (In2)", "note": "Its form is of a sort that in HSE06 is almost never as stable as charge +1, except in Ga-rich films with no In.", "r²SCAN": 5.38, "LAK": 5.58, "HSE06": 5.5}, {"note": "Its form is shallow in r²SCAN, and may ionise in a larger cell. Its form lies over another that a wider search found at its site. Its form is of a sort that in HSE06 is almost never as stable as charge +1, except in Ga-rich films with no In.", "r²SCAN": 4.12, "LAK": 4.45, "HSE06": 4.11}, {"member": "cell 7, site 124, O 72 (In2Zn)", "note": "Its form is shallow in r²SCAN, and may ionise in a larger cell. Its form is of a sort that in HSE06 is almost never as stable as charge +1, except in Ga-rich films with no In.", "r²SCAN": 5.49, "LAK": 5.86, "HSE06": 5.54}, {"member": "cell 7, site 151, O 97 (In2Zn)", "note": "Its form is shallow in r²SCAN, and may ionise in a larger cell. Its form leaves a lasting rearrangement of the film. Its form is of a sort that in HSE06 is almost never as stable as charge +1, except in Ga-rich films with no In.", "r²SCAN": 5.69, "LAK": 5.93, "HSE06": 5.7}, {"member": "cell 8, site 108, O 108 (In2Zn)", "note": "Its form is shallow in r²SCAN, and may ionise in a larger cell. Its form is of a sort that in HSE06 is almost never as stable as charge +1, except in Ga-rich films with no In.", "r²SCAN": 5.49, "LAK": 5.69, "HSE06": 5.6}, {"member": "cell 8, site 110, O 76 (InGaZn)", "note": "Its form is shallow in r²SCAN, and may ionise in a larger cell. Its form leaves a lasting rearrangement of the film. Its form is of a sort that in HSE06 is almost never as stable as charge +1, except in Ga-rich films with no In.", "r²SCAN": 3.45, "LAK": 3.75, "HSE06": 3.43}, {"member": "cell 8, site 123, O 83 (In2)", "note": "Its form leaves a lasting rearrangement of the film. Its form is of a sort that in HSE06 is almost never as stable as charge +1, except in Ga-rich films with no In.", "r²SCAN": 5.29, "LAK": 5.53, "HSE06": 5.33}, {"member": "cell 8, site 148, O 114 (InGa)", "note": "Its form is of a sort that in HSE06 is almost never as stable as charge +1, except in Ga-rich films with no In.", "r²SCAN": 6.01, "LAK": 6.25, "HSE06": 6.03}]}, {"quantity": "the size of ¹⁷O's C_Q at the most changed O within 4 Å at charge −1, in MHz", "methods_and_checks": ["Plane-wave PAW DFT in VASP 6.6.1, with the potentials In_d, Ga_d_GW, Zn, O and H, at 450 eV, in a periodic amorphous cell of about 72 metal atoms, made self-consistent at the one k-point (¼, ¼, ¼). Each run begins with a rough one in PBEsol, which in a charged cell gives a BRMIX warning, as it starts from neutral atoms. Every run is a single point at a structure that r²SCAN relaxed in our DFT code, in a cell that a learned potential had quenched. A defect's structure is a minimum from a search about one site. It needn't be the lowest there, nor its charge the stable one. The cell has one defect for about 100 O, and a uniform background cancels any charge. Its O are matched to the perfect film's by the least movement, which also names any vacant site, and a distance from the defect is from the nearest of that site and its H. r²SCAN and LAK are meta-GGAs, and HSE06 is a screened hybrid. A quadrupole coupling, as NMR sees it, is C_Q = eQV_zz/h, where V_zz is the largest principal value in size of the electric field gradient at the nucleus, with the atoms at rest and no spin. η is that tensor's asymmetry, from 0 to 1, and near 1 the sign of C_Q means little. Q is 2.85783 for ²H, −25.58 for ¹⁷O, 772 for ¹¹⁵In, 107 for ⁷¹Ga and 122 for ⁶⁷Zn, in mb (Pyykkö, Mol. Phys. 116, 1328, 2018), the last good to 8%. The cores are frozen, so their polarisation is left out. The atoms described are any H, any hydroxyl's O, the nearest metal to any H on metal and, where electrons are trapped, the nearby metal or pair of metals whose spheres gain most s electrons in r²SCAN. Beside an H, those must also match the metals that hold the electrons in our DFT code. If that leaves no O or no metal, the most changed one is added, which is that within 4 Å whose 1s level the defect moves most, up or down. In, Ga and Zn count as bonded to O within 2.65, 2.35 and 2.5 Å, and to H within 2.45, 2.2 and 2.25, and H to O within 1.3. Against PySCF's r²SCAN with all electrons in 11 small molecules, the gradients at In, Ga and Zn were on average 10 to 12% too small with the usual potentials, and 2 to 4% with semicore ones, which free the next s and p shells. With either they were about 4% too small at O, and 3% too large at H. In four cells of amorphous InGaZnO₄, semicore potentials raised In's by 10%, Ga's by 9% and Zn's by 4%. No value here is corrected for that. In five defects' cells with the usual potentials, a cutoff of 600 eV or four k-points moved an element's in r²SCAN by under 1% on average. No larger cell was tried, and no second code has repeated a film. Against seven measured couplings of Zn, Ga and O in crystalline oxides and hydroxides, r²SCAN's median miss was 20%, which misses our bar of 15%, LAK's 20% and HSE06's 18%. r²SCAN's were 20 to 26% too small at three Ga, 43% at the one Zn, and up to 17% too large at three O. With semicore potentials, which we tried afterwards, its median miss was 18%. We found none at In or H, or in a film."], "members": [{"member": "cell 1, site 112, O 130 (InGa2)", "note": "Its form leaves a lasting rearrangement of the film. Its form is of a sort that usually isn't the lowest at this charge.", "r²SCAN": 5.01, "LAK": 4.59, "HSE06": 5.28}, {"member": "cell 1, site 124, O 124 (In3Zn)", "note": "Its form leaves a lasting rearrangement of the film. Its form is of a sort that usually isn't the lowest at this charge.", "r²SCAN": 4.49, "LAK": 4.24, "HSE06": 4.71}, {"member": "cell 1, site 127, O 127 (In2Ga2)", "note": "Its form leaves a lasting rearrangement of the film. Its form is of a sort that usually isn't the lowest at this charge.", "r²SCAN": 1.99, "LAK": 1.99, "HSE06": 1.97}, {"member": "cell 1, site 95, O 98 (In2Zn)", "note": "Its form leaves a lasting rearrangement of the film. Its form is of a sort that usually isn't the lowest at this charge.", "r²SCAN": 5.06, "LAK": 4.69, "HSE06": 5.32}, {"member": "cell 2, site 106, O 165 (In2Ga)", "note": "Its form leaves a lasting rearrangement of the film. Its form is of a sort that usually isn't the lowest at this charge.", "r²SCAN": 4.59, "LAK": 4.25, "HSE06": 4.82}, {"member": "cell 2, site 159, O 87 (In3Zn)", "note": "Its form leaves a lasting rearrangement of the film. Its form is of a sort that usually isn't the lowest at this charge.", "r²SCAN": 2.87, "LAK": 2.65, "HSE06": 3.09}, {"member": "cell 2, site 160, O 121 (In4)", "note": "Its form leaves a lasting rearrangement of the film. Its form is of a sort that usually isn't the lowest at this charge.", "r²SCAN": 2.33, "LAK": 2.21, "HSE06": 2.49}, {"member": "cell 2, site 72, O 72 (In4)", "note": "Its form is of a sort that usually isn't the lowest at this charge.", "r²SCAN": 3.23, "LAK": 3.0, "HSE06": 3.47}, {"member": "cell 3, site 118, O 131 (InGaZn)", "note": "Its form is of a sort that usually isn't the lowest at this charge.", "r²SCAN": 4.98, "LAK": 4.68, "HSE06": 5.06}, {"member": "cell 3, site 136, O 124 (InGa2Zn)", "note": "Its form leaves a lasting rearrangement of the film. Its form is of a sort that usually isn't the lowest at this charge.", "r²SCAN": 2.62, "LAK": 2.57, "HSE06": 2.67}, {"member": "cell 3, site 154, O 119 (In2Zn2)", "note": "Its form leaves a lasting rearrangement of the film. Its form is of a sort that usually isn't the lowest at this charge.", "r²SCAN": 2.8, "LAK": 2.65, "HSE06": 3.01}, {"member": "cell 3, site 71, O 151 (In3)", "note": "Its form is of a sort that usually isn't the lowest at this charge.", "r²SCAN": 4.68, "LAK": 4.38, "HSE06": 4.9}, {"member": "cell 4, site 114, O 95 (In3Zn)", "note": "Its form is of a sort that usually isn't the lowest at this charge.", "r²SCAN": 3.72, "LAK": 3.57, "HSE06": 3.93}, {"member": "cell 4, site 144, O 144 (InZn3)", "note": "Its form is of a sort that usually isn't the lowest at this charge.", "r²SCAN": 3.28, "LAK": 3.17, "HSE06": 3.33}, {"member": "cell 4, site 160, O 163 (Ga2Zn)", "note": "Its form is of a sort that usually isn't the lowest at this charge.", "r²SCAN": 4.8, "LAK": 4.59, "HSE06": 4.94}, {"member": "cell 4, site 93, O 86 (InGaZn)", "note": "Its form is of a sort that usually isn't the lowest at this charge.", "r²SCAN": 4.07, "LAK": 3.96, "HSE06": 4.28}, {"member": "cell 5, site 107, O 111 (In3)", "note": "Its form leaves a lasting rearrangement of the film. Its form is of a sort that usually isn't the lowest at this charge.", "r²SCAN": 4.79, "LAK": 4.34, "HSE06": 5.1}, {"member": "cell 5, site 117, O 136 (InGaZn)", "note": "Its form is of a sort that usually isn't the lowest at this charge.", "r²SCAN": 4.35, "LAK": 4.02, "HSE06": 4.53}, {"member": "cell 5, site 126, O 70 (In2Zn)", "note": "Its form is of a sort that usually isn't the lowest at this charge.", "r²SCAN": 3.66, "LAK": 3.31, "HSE06": 3.9}, {"member": "cell 5, site 99, O 111 (In2Zn)", "note": "Its form is of a sort that usually isn't the lowest at this charge.", "r²SCAN": 4.58, "LAK": 4.08, "HSE06": 4.85}, {"member": "cell 6, site 152, O 92 (InZn2)", "note": "Its form is of a sort that usually isn't the lowest at this charge.", "r²SCAN": 4.68, "LAK": 4.31, "HSE06": 4.97}, {"member": "cell 6, site 158, O 165 (In2Ga)", "note": "Its form is of a sort that usually isn't the lowest at this charge.", "r²SCAN": 4.47, "LAK": 4.19, "HSE06": 4.66}, {"member": "cell 6, site 71, O 71 (In2GaZn)", "note": "Its form leaves a lasting rearrangement of the film. Its form is of a sort that usually isn't the lowest at this charge.", "r²SCAN": 1.88, "LAK": 1.76, "HSE06": 2.01}, {"member": "cell 6, site 84, O 142 (InGa2)", "note": "Its form is of a sort that usually isn't the lowest at this charge.", "r²SCAN": 5.15, "LAK": 4.79, "HSE06": 5.4}, {"member": "cell 7, site 113, O 155 (In4)", "note": "Its form is of a sort that usually isn't the lowest at this charge.", "r²SCAN": 2.08, "LAK": 2.05, "HSE06": 2.09}, {"note": "Its form lies over another that a wider search found at its site. Its form is of a sort that usually isn't the lowest at this charge."}, {"member": "cell 7, site 124, O 121 (In2Ga)", "note": "Its form is of a sort that usually isn't the lowest at this charge.", "r²SCAN": 4.94, "LAK": 4.54, "HSE06": 5.23}, {"member": "cell 7, site 151, O 80 (In2Zn)", "note": "Its form is of a sort that usually isn't the lowest at this charge.", "r²SCAN": 4.23, "LAK": 3.83, "HSE06": 4.5}, {"member": "cell 8, site 108, O 150 (In4)", "note": "Its form is of a sort that usually isn't the lowest at this charge.", "r²SCAN": 2.36, "LAK": 2.19, "HSE06": 2.46}, {"member": "cell 8, site 110, O 147 (In3Ga)", "note": "Its form is of a sort that usually isn't the lowest at this charge.", "LAK": 2.9, "HSE06": 3.15}, {"member": "cell 8, site 123, O 80 (InGa2)", "note": "Its form is of a sort that usually isn't the lowest at this charge.", "r²SCAN": 3.5, "LAK": 3.31, "HSE06": 3.64}, {"member": "cell 8, site 148, O 148 (Ga2)", "note": "Its form leaves a lasting rearrangement of the film. Its form is of a sort that usually isn't the lowest at this charge. Its form relaxes to another structure in HSE06.", "r²SCAN": 5.33, "LAK": 5.08, "HSE06": 5.54}]}, {"quantity": "the size of ¹⁷O's C_Q at a hydroxyl's O at charge +1, in MHz", "methods_and_checks": ["Plane-wave PAW DFT in VASP 6.6.1, with the potentials In_d, Ga_d_GW, Zn, O and H, at 450 eV, in a periodic amorphous cell of about 72 metal atoms, made self-consistent at the one k-point (¼, ¼, ¼). Each run begins with a rough one in PBEsol, which in a charged cell gives a BRMIX warning, as it starts from neutral atoms. Every run is a single point at a structure that r²SCAN relaxed in our DFT code, in a cell that a learned potential had quenched. A defect's structure is a minimum from a search about one site. It needn't be the lowest there, nor its charge the stable one. The cell has one defect for about 100 O, and a uniform background cancels any charge. Its O are matched to the perfect film's by the least movement, which also names any vacant site, and a distance from the defect is from the nearest of that site and its H. r²SCAN and LAK are meta-GGAs, and HSE06 is a screened hybrid. A quadrupole coupling, as NMR sees it, is C_Q = eQV_zz/h, where V_zz is the largest principal value in size of the electric field gradient at the nucleus, with the atoms at rest and no spin. η is that tensor's asymmetry, from 0 to 1, and near 1 the sign of C_Q means little. Q is 2.85783 for ²H, −25.58 for ¹⁷O, 772 for ¹¹⁵In, 107 for ⁷¹Ga and 122 for ⁶⁷Zn, in mb (Pyykkö, Mol. Phys. 116, 1328, 2018), the last good to 8%. The cores are frozen, so their polarisation is left out. The atoms described are any H, any hydroxyl's O, the nearest metal to any H on metal and, where electrons are trapped, the nearby metal or pair of metals whose spheres gain most s electrons in r²SCAN. Beside an H, those must also match the metals that hold the electrons in our DFT code. If that leaves no O or no metal, the most changed one is added, which is that within 4 Å whose 1s level the defect moves most, up or down. In, Ga and Zn count as bonded to O within 2.65, 2.35 and 2.5 Å, and to H within 2.45, 2.2 and 2.25, and H to O within 1.3. Against PySCF's r²SCAN with all electrons in 11 small molecules, the gradients at In, Ga and Zn were on average 10 to 12% too small with the usual potentials, and 2 to 4% with semicore ones, which free the next s and p shells. With either they were about 4% too small at O, and 3% too large at H. In four cells of amorphous InGaZnO₄, semicore potentials raised In's by 10%, Ga's by 9% and Zn's by 4%. No value here is corrected for that. In five defects' cells with the usual potentials, a cutoff of 600 eV or four k-points moved an element's in r²SCAN by under 1% on average. No larger cell was tried, and no second code has repeated a film. Against seven measured couplings of Zn, Ga and O in crystalline oxides and hydroxides, r²SCAN's median miss was 20%, which misses our bar of 15%, LAK's 20% and HSE06's 18%. r²SCAN's were 20 to 26% too small at three Ga, 43% at the one Zn, and up to 17% too large at three O. With semicore potentials, which we tried afterwards, its median miss was 18%. We found none at In or H, or in a film."], "members": [{"member": "cell 1, site 112, O 82 (In2)", "r²SCAN": 4.69, "LAK": 4.89, "HSE06": 4.75}, {"member": "cell 1, site 124, O 142 (In2Zn)", "r²SCAN": 5.64, "LAK": 5.81, "HSE06": 5.69}, {"member": "cell 1, site 127, O 102 (In3)", "r²SCAN": 6.28, "LAK": 6.61, "HSE06": 6.23}, {"member": "cell 1, site 95, O 133 (GaZn)", "note": "Its form lies over another that a wider search found at its site.", "r²SCAN": 6.15, "LAK": 6.36, "HSE06": 6.21}, {"member": "cell 2, site 106, O 106 (In3)", "r²SCAN": 5.61, "LAK": 6.04, "HSE06": 5.49}, {"member": "cell 2, site 159, O 141 (In2Zn)", "note": "Its form leaves a lasting rearrangement of the film.", "r²SCAN": 5.98, "LAK": 6.34, "HSE06": 5.95}, {"member": "cell 2, site 160, O 113 (In3)", "r²SCAN": 5.84, "LAK": 6.12, "HSE06": 5.82}, {"member": "cell 2, site 72, O 124 (InGa)", "note": "Its form lies over another that a wider search found at its site.", "r²SCAN": 6.78, "LAK": 7.05, "HSE06": 6.8}, {"member": "cell 3, site 118, O 114 (In3Zn)", "r²SCAN": 6.94, "LAK": 7.31, "HSE06": 6.89}, {"member": "cell 3, site 136, O 90 (In3)", "r²SCAN": 4.67, "LAK": 4.96, "HSE06": 4.66}, {"member": "cell 3, site 154, O 120 (In3)", "r²SCAN": 6.28, "LAK": 6.6, "HSE06": 6.19}, {"member": "cell 3, site 71, O 144 (InZn)", "r²SCAN": 4.83, "LAK": 5.11, "HSE06": 4.89}, {"member": "cell 4, site 114, O 121 (In2Ga)", "r²SCAN": 5.66, "LAK": 5.94, "HSE06": 5.65}, {"member": "cell 4, site 144, O 144 (InZn2)", "r²SCAN": 3.91, "LAK": 4.0, "HSE06": 4.03}, {"member": "cell 4, site 160, O 82 (In2)", "r²SCAN": 5.32, "LAK": 5.56, "HSE06": 5.37}, {"member": "cell 4, site 93, O 101 (In3)", "r²SCAN": 3.62, "LAK": 3.93, "HSE06": 3.58}, {"member": "cell 5, site 107, O 104 (In2Zn)", "note": "Its form leaves a lasting rearrangement of the film. Its form lies over another that a wider search found at its site. Its form relaxes to another structure in HSE06.", "r²SCAN": 4.7, "LAK": 4.92, "HSE06": 4.72}, {"member": "cell 5, site 117, O 70 (InZn)", "r²SCAN": 5.96, "LAK": 6.19, "HSE06": 6.09}, {"member": "cell 5, site 126, O 126 (In3)", "r²SCAN": 5.32, "LAK": 5.22, "HSE06": 5.46}, {"member": "cell 5, site 99, O 99 (In3)", "r²SCAN": 3.3, "LAK": 3.65, "HSE06": 3.28}, {"member": "cell 6, site 152, O 152 (InZn2)", "r²SCAN": 4.86, "LAK": 5.18, "HSE06": 4.91}, {"member": "cell 6, site 158, O 90 (In3)", "r²SCAN": 4.85, "LAK": 5.16, "HSE06": 4.83}, {"member": "cell 6, site 71, O 71 (InGaZn)", "r²SCAN": 3.74, "LAK": 3.88, "HSE06": 3.8}, {"member": "cell 6, site 84, O 106 (In3)", "r²SCAN": 5.4, "LAK": 5.32, "HSE06": 5.55}, {"member": "cell 7, site 113, O 87 (In2Ga)", "r²SCAN": 5.32, "LAK": 5.41, "HSE06": 5.45}, {"note": "Its form leaves a lasting rearrangement of the film.", "r²SCAN": 6.26, "LAK": 6.66, "HSE06": 6.15}, {"member": "cell 7, site 124, O 134 (InGaZn)", "r²SCAN": 6.2, "LAK": 6.21, "HSE06": 6.29}, {"member": "cell 7, site 151, O 157 (In3)", "note": "Its form leaves a lasting rearrangement of the film.", "r²SCAN": 4.79, "LAK": 5.11, "HSE06": 4.75}, {"note": "Its form leaves a lasting rearrangement of the film.", "r²SCAN": 6.39, "LAK": 6.76, "HSE06": 6.39}, {"member": "cell 8, site 110, O 89 (In2Zn)", "r²SCAN": 5.79, "LAK": 6.16, "HSE06": 5.77}, {"member": "cell 8, site 123, O 83 (In3)", "r²SCAN": 6.31, "LAK": 6.7, "HSE06": 6.24}, {"member": "cell 8, site 148, O 148 (InGa2)", "r²SCAN": 4.55, "LAK": 4.81, "HSE06": 4.59}], "agreement": {"margin": 0.02, "all methods": {"on_each_member's_sign": {"agree": 32, "disagree": 0}, "on_each_pair's_order": {"agree": 461, "disagree": 24, "too_close_to_tell": 11}}, "LAK against r²SCAN": {"on_each_member's_sign": {"agree": 32, "disagree": 0}, "on_each_pair's_order": {"agree": 472, "disagree": 9, "too_close_to_tell": 15}, "mean_difference": 0.251, "mean_absolute_difference_as_percent_of_the_mean_size": 4.9, "mean_absolute_difference_in_changes_between_members_as_percent_of_their_mean_size": 13.4}, "HSE06 against r²SCAN": {"on_each_member's_sign": {"agree": 32, "disagree": 0}, "on_each_pair's_order": {"agree": 473, "disagree": 6, "too_close_to_tell": 17}, "mean_difference": 0.0166, "mean_absolute_difference_as_percent_of_the_mean_size": 1.1, "mean_absolute_difference_in_changes_between_members_as_percent_of_their_mean_size": 7.9}}}, {"quantity": "the size of ⁶⁷Zn's C_Q at the most changed metal within 4 Å at charge +1, in MHz", "methods_and_checks": ["Plane-wave PAW DFT in VASP 6.6.1, with the potentials In_d, Ga_d_GW, Zn, O and H, at 450 eV, in a periodic amorphous cell of about 72 metal atoms, made self-consistent at the one k-point (¼, ¼, ¼). Each run begins with a rough one in PBEsol, which in a charged cell gives a BRMIX warning, as it starts from neutral atoms. Every run is a single point at a structure that r²SCAN relaxed in our DFT code, in a cell that a learned potential had quenched. A defect's structure is a minimum from a search about one site. It needn't be the lowest there, nor its charge the stable one. The cell has one defect for about 100 O, and a uniform background cancels any charge. Its O are matched to the perfect film's by the least movement, which also names any vacant site, and a distance from the defect is from the nearest of that site and its H. r²SCAN and LAK are meta-GGAs, and HSE06 is a screened hybrid. A quadrupole coupling, as NMR sees it, is C_Q = eQV_zz/h, where V_zz is the largest principal value in size of the electric field gradient at the nucleus, with the atoms at rest and no spin. η is that tensor's asymmetry, from 0 to 1, and near 1 the sign of C_Q means little. Q is 2.85783 for ²H, −25.58 for ¹⁷O, 772 for ¹¹⁵In, 107 for ⁷¹Ga and 122 for ⁶⁷Zn, in mb (Pyykkö, Mol. Phys. 116, 1328, 2018), the last good to 8%. The cores are frozen, so their polarisation is left out. The atoms described are any H, any hydroxyl's O, the nearest metal to any H on metal and, where electrons are trapped, the nearby metal or pair of metals whose spheres gain most s electrons in r²SCAN. Beside an H, those must also match the metals that hold the electrons in our DFT code. If that leaves no O or no metal, the most changed one is added, which is that within 4 Å whose 1s level the defect moves most, up or down. In, Ga and Zn count as bonded to O within 2.65, 2.35 and 2.5 Å, and to H within 2.45, 2.2 and 2.25, and H to O within 1.3. Against PySCF's r²SCAN with all electrons in 11 small molecules, the gradients at In, Ga and Zn were on average 10 to 12% too small with the usual potentials, and 2 to 4% with semicore ones, which free the next s and p shells. With either they were about 4% too small at O, and 3% too large at H. In four cells of amorphous InGaZnO₄, semicore potentials raised In's by 10%, Ga's by 9% and Zn's by 4%. No value here is corrected for that. In five defects' cells with the usual potentials, a cutoff of 600 eV or four k-points moved an element's in r²SCAN by under 1% on average. No larger cell was tried, and no second code has repeated a film. Against seven measured couplings of Zn, Ga and O in crystalline oxides and hydroxides, r²SCAN's median miss was 20%, which misses our bar of 15%, LAK's 20% and HSE06's 18%. r²SCAN's were 20 to 26% too small at three Ga, 43% at the one Zn, and up to 17% too large at three O. With semicore potentials, which we tried afterwards, its median miss was 18%. We found none at In or H, or in a film."], "members": [{"member": "cell 1, site 124, Zn 65 (4 O)", "r²SCAN": 33.1, "LAK": 33.7, "HSE06": 33.7}, {"member": "cell 1, site 95, Zn 60 (4 O)", "note": "Its form lies over another that a wider search found at its site.", "r²SCAN": 16.4, "LAK": 16.8, "HSE06": 17.1}, {"member": "cell 4, site 144, Zn 68 (4 O)", "r²SCAN": 42.2, "LAK": 42.9, "HSE06": 42.6}, {"member": "cell 6, site 152, Zn 65 (4 O)", "r²SCAN": 31.3, "LAK": 32.0, "HSE06": 31.5}, {"member": "cell 7, site 113, Zn 61 (3 O)", "r²SCAN": 48.1, "LAK": 49.1, "HSE06": 48.7}, {"member": "cell 8, site 108, Zn 56 (4 O)", "note": "Its form leaves a lasting rearrangement of the film.", "r²SCAN": 32.1, "LAK": 32.6, "HSE06": 32.6}], "agreement": {"margin": 0.2, "all methods": {"on_each_member's_sign": {"agree": 6, "disagree": 0}, "on_each_pair's_order": {"agree": 15, "disagree": 0}}, "LAK against r²SCAN": {"on_each_member's_sign": {"agree": 6, "disagree": 0}, "on_each_pair's_order": {"agree": 15, "disagree": 0}, "mean_difference": 0.65, "mean_absolute_difference_as_percent_of_the_mean_size": 1.9, "mean_absolute_difference_in_changes_between_members_as_percent_of_their_mean_size": 1.9}, "HSE06 against r²SCAN": {"on_each_member's_sign": {"agree": 6, "disagree": 0}, "on_each_pair's_order": {"agree": 15, "disagree": 0}, "mean_difference": 0.5, "mean_absolute_difference_as_percent_of_the_mean_size": 1.5, "mean_absolute_difference_in_changes_between_members_as_percent_of_their_mean_size": 1.7}}}, {"quantity": "the size of ⁶⁷Zn's C_Q at the nearest metal to an H on metal at charge −1, in MHz", "methods_and_checks": ["Plane-wave PAW DFT in VASP 6.6.1, with the potentials In_d, Ga_d_GW, Zn, O and H, at 450 eV, in a periodic amorphous cell of about 72 metal atoms, made self-consistent at the one k-point (¼, ¼, ¼). Each run begins with a rough one in PBEsol, which in a charged cell gives a BRMIX warning, as it starts from neutral atoms. Every run is a single point at a structure that r²SCAN relaxed in our DFT code, in a cell that a learned potential had quenched. A defect's structure is a minimum from a search about one site. It needn't be the lowest there, nor its charge the stable one. The cell has one defect for about 100 O, and a uniform background cancels any charge. Its O are matched to the perfect film's by the least movement, which also names any vacant site, and a distance from the defect is from the nearest of that site and its H. r²SCAN and LAK are meta-GGAs, and HSE06 is a screened hybrid. A quadrupole coupling, as NMR sees it, is C_Q = eQV_zz/h, where V_zz is the largest principal value in size of the electric field gradient at the nucleus, with the atoms at rest and no spin. η is that tensor's asymmetry, from 0 to 1, and near 1 the sign of C_Q means little. Q is 2.85783 for ²H, −25.58 for ¹⁷O, 772 for ¹¹⁵In, 107 for ⁷¹Ga and 122 for ⁶⁷Zn, in mb (Pyykkö, Mol. Phys. 116, 1328, 2018), the last good to 8%. The cores are frozen, so their polarisation is left out. The atoms described are any H, any hydroxyl's O, the nearest metal to any H on metal and, where electrons are trapped, the nearby metal or pair of metals whose spheres gain most s electrons in r²SCAN. Beside an H, those must also match the metals that hold the electrons in our DFT code. If that leaves no O or no metal, the most changed one is added, which is that within 4 Å whose 1s level the defect moves most, up or down. In, Ga and Zn count as bonded to O within 2.65, 2.35 and 2.5 Å, and to H within 2.45, 2.2 and 2.25, and H to O within 1.3. Against PySCF's r²SCAN with all electrons in 11 small molecules, the gradients at In, Ga and Zn were on average 10 to 12% too small with the usual potentials, and 2 to 4% with semicore ones, which free the next s and p shells. With either they were about 4% too small at O, and 3% too large at H. In four cells of amorphous InGaZnO₄, semicore potentials raised In's by 10%, Ga's by 9% and Zn's by 4%. No value here is corrected for that. In five defects' cells with the usual potentials, a cutoff of 600 eV or four k-points moved an element's in r²SCAN by under 1% on average. No larger cell was tried, and no second code has repeated a film. Against seven measured couplings of Zn, Ga and O in crystalline oxides and hydroxides, r²SCAN's median miss was 20%, which misses our bar of 15%, LAK's 20% and HSE06's 18%. r²SCAN's were 20 to 26% too small at three Ga, 43% at the one Zn, and up to 17% too large at three O. With semicore potentials, which we tried afterwards, its median miss was 18%. We found none at In or H, or in a film."], "members": [{"member": "cell 1, site 95, Zn 62 (3 O and 1 H)", "note": "Its form leaves a lasting rearrangement of the film. Its form is of a sort that usually isn't the lowest at this charge.", "r²SCAN": 20.9, "LAK": 20.9, "HSE06": 21.9}, {"member": "cell 2, site 159, Zn 65 (3 O and 1 H)", "note": "Its form leaves a lasting rearrangement of the film. Its form is of a sort that usually isn't the lowest at this charge.", "r²SCAN": 13.2, "LAK": 13.6, "HSE06": 13.9}, {"member": "cell 2, site 72, Zn 59 (4 O and 1 H)", "note": "Its form is of a sort that usually isn't the lowest at this charge.", "r²SCAN": 18.8, "LAK": 19.5, "HSE06": 19.3}, {"member": "cell 3, site 118, Zn 69 (3 O and 1 H)", "note": "Its form is of a sort that usually isn't the lowest at this charge.", "r²SCAN": 12.6, "LAK": 12.8, "HSE06": 12.6}, {"member": "cell 5, site 107, Zn 59 (3 O and 1 H)", "note": "Its form leaves a lasting rearrangement of the film. Its form is of a sort that usually isn't the lowest at this charge.", "r²SCAN": 12.0, "LAK": 12.1, "HSE06": 12.8}, {"member": "cell 5, site 117, Zn 68 (3 O and 1 H)", "note": "Its form is of a sort that usually isn't the lowest at this charge.", "r²SCAN": 23.7, "LAK": 24.2, "HSE06": 24.9}, {"member": "cell 6, site 152, Zn 66 (3 O and 1 H)", "note": "Its form is of a sort that usually isn't the lowest at this charge.", "r²SCAN": 17.2, "LAK": 17.2, "HSE06": 17.3}, {"member": "cell 6, site 71, Zn 63 (4 O and 1 H)", "note": "Its form leaves a lasting rearrangement of the film. Its form is of a sort that usually isn't the lowest at this charge.", "r²SCAN": 19.9, "LAK": 20.1, "HSE06": 19.9}, {"note": "Its form lies over another that a wider search found at its site. Its form is of a sort that usually isn't the lowest at this charge."}, {"member": "cell 7, site 124, Zn 56 (3 O and 1 H)", "note": "Its form is of a sort that usually isn't the lowest at this charge.", "r²SCAN": 10.7, "LAK": 11.1, "HSE06": 11.5}, {"member": "cell 8, site 110, Zn 64 (4 O and 1 H)", "note": "Its form is of a sort that usually isn't the lowest at this charge.", "r²SCAN": 9.6, "LAK": 9.6, "HSE06": 9.7}]}, {"quantity": "the size of ⁷¹Ga's C_Q at the most changed metal within 4 Å at charge +1, in MHz", "methods_and_checks": ["Plane-wave PAW DFT in VASP 6.6.1, with the potentials In_d, Ga_d_GW, Zn, O and H, at 450 eV, in a periodic amorphous cell of about 72 metal atoms, made self-consistent at the one k-point (¼, ¼, ¼). Each run begins with a rough one in PBEsol, which in a charged cell gives a BRMIX warning, as it starts from neutral atoms. Every run is a single point at a structure that r²SCAN relaxed in our DFT code, in a cell that a learned potential had quenched. A defect's structure is a minimum from a search about one site. It needn't be the lowest there, nor its charge the stable one. The cell has one defect for about 100 O, and a uniform background cancels any charge. Its O are matched to the perfect film's by the least movement, which also names any vacant site, and a distance from the defect is from the nearest of that site and its H. r²SCAN and LAK are meta-GGAs, and HSE06 is a screened hybrid. A quadrupole coupling, as NMR sees it, is C_Q = eQV_zz/h, where V_zz is the largest principal value in size of the electric field gradient at the nucleus, with the atoms at rest and no spin. η is that tensor's asymmetry, from 0 to 1, and near 1 the sign of C_Q means little. Q is 2.85783 for ²H, −25.58 for ¹⁷O, 772 for ¹¹⁵In, 107 for ⁷¹Ga and 122 for ⁶⁷Zn, in mb (Pyykkö, Mol. Phys. 116, 1328, 2018), the last good to 8%. The cores are frozen, so their polarisation is left out. The atoms described are any H, any hydroxyl's O, the nearest metal to any H on metal and, where electrons are trapped, the nearby metal or pair of metals whose spheres gain most s electrons in r²SCAN. Beside an H, those must also match the metals that hold the electrons in our DFT code. If that leaves no O or no metal, the most changed one is added, which is that within 4 Å whose 1s level the defect moves most, up or down. In, Ga and Zn count as bonded to O within 2.65, 2.35 and 2.5 Å, and to H within 2.45, 2.2 and 2.25, and H to O within 1.3. Against PySCF's r²SCAN with all electrons in 11 small molecules, the gradients at In, Ga and Zn were on average 10 to 12% too small with the usual potentials, and 2 to 4% with semicore ones, which free the next s and p shells. With either they were about 4% too small at O, and 3% too large at H. In four cells of amorphous InGaZnO₄, semicore potentials raised In's by 10%, Ga's by 9% and Zn's by 4%. No value here is corrected for that. In five defects' cells with the usual potentials, a cutoff of 600 eV or four k-points moved an element's in r²SCAN by under 1% on average. No larger cell was tried, and no second code has repeated a film. Against seven measured couplings of Zn, Ga and O in crystalline oxides and hydroxides, r²SCAN's median miss was 20%, which misses our bar of 15%, LAK's 20% and HSE06's 18%. r²SCAN's were 20 to 26% too small at three Ga, 43% at the one Zn, and up to 17% too large at three O. With semicore potentials, which we tried afterwards, its median miss was 18%. We found none at In or H, or in a film."], "members": [{"member": "cell 2, site 72, Ga 52 (5 O)", "note": "Its form lies over another that a wider search found at its site.", "r²SCAN": 19.6, "LAK": 19.8, "HSE06": 20.3}, {"member": "cell 3, site 71, Ga 44 (4 O)", "r²SCAN": 21.0, "LAK": 21.3}, {"member": "cell 6, site 71, Ga 42 (4 O)", "r²SCAN": 26.6, "LAK": 26.6, "HSE06": 27.8}, {"member": "cell 8, site 148, Ga 50 (5 O)", "r²SCAN": 16.1, "LAK": 16.1, "HSE06": 16.4}]}, {"quantity": "the size of ⁶⁷Zn's C_Q at a metal with a share of the trapped electrons at charge −1 (with two electrons trapped on metals), in MHz", "methods_and_checks": ["Plane-wave PAW DFT in VASP 6.6.1, with the potentials In_d, Ga_d_GW, Zn, O and H, at 450 eV, in a periodic amorphous cell of about 72 metal atoms, made self-consistent at the one k-point (¼, ¼, ¼). Each run begins with a rough one in PBEsol, which in a charged cell gives a BRMIX warning, as it starts from neutral atoms. Every run is a single point at a structure that r²SCAN relaxed in our DFT code, in a cell that a learned potential had quenched. A defect's structure is a minimum from a search about one site. It needn't be the lowest there, nor its charge the stable one. The cell has one defect for about 100 O, and a uniform background cancels any charge. Its O are matched to the perfect film's by the least movement, which also names any vacant site, and a distance from the defect is from the nearest of that site and its H. r²SCAN and LAK are meta-GGAs, and HSE06 is a screened hybrid. A quadrupole coupling, as NMR sees it, is C_Q = eQV_zz/h, where V_zz is the largest principal value in size of the electric field gradient at the nucleus, with the atoms at rest and no spin. η is that tensor's asymmetry, from 0 to 1, and near 1 the sign of C_Q means little. Q is 2.85783 for ²H, −25.58 for ¹⁷O, 772 for ¹¹⁵In, 107 for ⁷¹Ga and 122 for ⁶⁷Zn, in mb (Pyykkö, Mol. Phys. 116, 1328, 2018), the last good to 8%. The cores are frozen, so their polarisation is left out. The atoms described are any H, any hydroxyl's O, the nearest metal to any H on metal and, where electrons are trapped, the nearby metal or pair of metals whose spheres gain most s electrons in r²SCAN. Beside an H, those must also match the metals that hold the electrons in our DFT code. If that leaves no O or no metal, the most changed one is added, which is that within 4 Å whose 1s level the defect moves most, up or down. In, Ga and Zn count as bonded to O within 2.65, 2.35 and 2.5 Å, and to H within 2.45, 2.2 and 2.25, and H to O within 1.3. Against PySCF's r²SCAN with all electrons in 11 small molecules, the gradients at In, Ga and Zn were on average 10 to 12% too small with the usual potentials, and 2 to 4% with semicore ones, which free the next s and p shells. With either they were about 4% too small at O, and 3% too large at H. In four cells of amorphous InGaZnO₄, semicore potentials raised In's by 10%, Ga's by 9% and Zn's by 4%. No value here is corrected for that. In five defects' cells with the usual potentials, a cutoff of 600 eV or four k-points moved an element's in r²SCAN by under 1% on average. No larger cell was tried, and no second code has repeated a film. Against seven measured couplings of Zn, Ga and O in crystalline oxides and hydroxides, r²SCAN's median miss was 20%, which misses our bar of 15%, LAK's 20% and HSE06's 18%. r²SCAN's were 20 to 26% too small at three Ga, 43% at the one Zn, and up to 17% too large at three O. With semicore potentials, which we tried afterwards, its median miss was 18%. We found none at In or H, or in a film."], "members": [{"member": "cell 3, site 118, Zn 64 (3 O)", "note": "Its form is shallow in r²SCAN, and may ionise in a larger cell. Its form is of a sort that in HSE06 is almost never as stable as charge +1, except in Ga-rich films with no In.", "r²SCAN": 20.8, "LAK": 21.6, "HSE06": 22.2}, {"member": "cell 3, site 154, Zn 64 (3 O)", "note": "Its form is of a sort that in HSE06 is almost never as stable as charge +1, except in Ga-rich films with no In.", "r²SCAN": 22.4, "LAK": 23.2, "HSE06": 23.7}, {"member": "cell 4, site 144, Zn 59 (4 O)", "note": "Its form is shallow in r²SCAN, and may ionise in a larger cell. Its form lies over another that a wider search found at its site. Its form is of a sort that in HSE06 is almost never as stable as charge +1, except in Ga-rich films with no In.", "r²SCAN": 13.2, "LAK": 14.2, "HSE06": 14.4}, {"member": "cell 5, site 117, Zn 68 (3 O)", "note": "Its form is shallow in r²SCAN, and may ionise in a larger cell. Its form lies over another that a wider search found at its site. Its form is of a sort that in HSE06 is almost never as stable as charge +1, except in Ga-rich films with no In. Its form relaxes to another structure in HSE06.", "r²SCAN": 17.0, "LAK": 17.2, "HSE06": 17.6}, {"member": "cell 5, site 126, Zn 65 (2 O)", "note": "Its form is shallow in r²SCAN, and may ionise in a larger cell. Its form leaves a lasting rearrangement of the film. Its form is of a sort that in HSE06 is almost never as stable as charge +1, except in Ga-rich films with no In.", "r²SCAN": 32.9, "LAK": 34.2, "HSE06": 34.1}, {"member": "cell 5, site 99, Zn 62 (3 O)", "note": "Its form leaves a lasting rearrangement of the film. Its form is of a sort that in HSE06 is almost never as stable as charge +1, except in Ga-rich films with no In.", "r²SCAN": 16.7, "LAK": 17.6, "HSE06": 17.9}, {"member": "cell 7, site 151, Zn 60 (3 O)", "note": "Its form is shallow in r²SCAN, and may ionise in a larger cell. Its form leaves a lasting rearrangement of the film. Its form is of a sort that in HSE06 is almost never as stable as charge +1, except in Ga-rich films with no In.", "r²SCAN": 29.7, "LAK": 31.0, "HSE06": 31.7}, {"member": "cell 8, site 108, Zn 65 (3 O)", "note": "Its form is shallow in r²SCAN, and may ionise in a larger cell. Its form is of a sort that in HSE06 is almost never as stable as charge +1, except in Ga-rich films with no In.", "r²SCAN": 10.5, "LAK": 10.5, "HSE06": 10.7}], "agreement": {"margin": 0.2, "all methods": {"on_each_member's_sign": {"agree": 8, "disagree": 0}, "on_each_pair's_order": {"agree": 27, "disagree": 1}}, "LAK against r²SCAN": {"on_each_member's_sign": {"agree": 8, "disagree": 0}, "on_each_pair's_order": {"agree": 27, "disagree": 1}, "mean_difference": 0.788, "mean_absolute_difference_as_percent_of_the_mean_size": 3.9, "mean_absolute_difference_in_changes_between_members_as_percent_of_their_mean_size": 5.9}, "HSE06 against r²SCAN": {"on_each_member's_sign": {"agree": 8, "disagree": 0}, "on_each_pair's_order": {"agree": 27, "disagree": 1}, "mean_difference": 1.14, "mean_absolute_difference_as_percent_of_the_mean_size": 5.6, "mean_absolute_difference_in_changes_between_members_as_percent_of_their_mean_size": 6.5}}}, {"quantity": "the size of ⁷¹Ga's C_Q at the nearest metal to an H on metal at charge −1, in MHz", "methods_and_checks": ["Plane-wave PAW DFT in VASP 6.6.1, with the potentials In_d, Ga_d_GW, Zn, O and H, at 450 eV, in a periodic amorphous cell of about 72 metal atoms, made self-consistent at the one k-point (¼, ¼, ¼). Each run begins with a rough one in PBEsol, which in a charged cell gives a BRMIX warning, as it starts from neutral atoms. Every run is a single point at a structure that r²SCAN relaxed in our DFT code, in a cell that a learned potential had quenched. A defect's structure is a minimum from a search about one site. It needn't be the lowest there, nor its charge the stable one. The cell has one defect for about 100 O, and a uniform background cancels any charge. Its O are matched to the perfect film's by the least movement, which also names any vacant site, and a distance from the defect is from the nearest of that site and its H. r²SCAN and LAK are meta-GGAs, and HSE06 is a screened hybrid. A quadrupole coupling, as NMR sees it, is C_Q = eQV_zz/h, where V_zz is the largest principal value in size of the electric field gradient at the nucleus, with the atoms at rest and no spin. η is that tensor's asymmetry, from 0 to 1, and near 1 the sign of C_Q means little. Q is 2.85783 for ²H, −25.58 for ¹⁷O, 772 for ¹¹⁵In, 107 for ⁷¹Ga and 122 for ⁶⁷Zn, in mb (Pyykkö, Mol. Phys. 116, 1328, 2018), the last good to 8%. The cores are frozen, so their polarisation is left out. The atoms described are any H, any hydroxyl's O, the nearest metal to any H on metal and, where electrons are trapped, the nearby metal or pair of metals whose spheres gain most s electrons in r²SCAN. Beside an H, those must also match the metals that hold the electrons in our DFT code. If that leaves no O or no metal, the most changed one is added, which is that within 4 Å whose 1s level the defect moves most, up or down. In, Ga and Zn count as bonded to O within 2.65, 2.35 and 2.5 Å, and to H within 2.45, 2.2 and 2.25, and H to O within 1.3. Against PySCF's r²SCAN with all electrons in 11 small molecules, the gradients at In, Ga and Zn were on average 10 to 12% too small with the usual potentials, and 2 to 4% with semicore ones, which free the next s and p shells. With either they were about 4% too small at O, and 3% too large at H. In four cells of amorphous InGaZnO₄, semicore potentials raised In's by 10%, Ga's by 9% and Zn's by 4%. No value here is corrected for that. In five defects' cells with the usual potentials, a cutoff of 600 eV or four k-points moved an element's in r²SCAN by under 1% on average. No larger cell was tried, and no second code has repeated a film. Against seven measured couplings of Zn, Ga and O in crystalline oxides and hydroxides, r²SCAN's median miss was 20%, which misses our bar of 15%, LAK's 20% and HSE06's 18%. r²SCAN's were 20 to 26% too small at three Ga, 43% at the one Zn, and up to 17% too large at three O. With semicore potentials, which we tried afterwards, its median miss was 18%. We found none at In or H, or in a film."], "members": [{"member": "cell 4, site 144, Ga 47 (4 O and 1 H)", "note": "Its form is of a sort that usually isn't the lowest at this charge.", "r²SCAN": 17.5, "LAK": 17.5, "HSE06": 18.6}, {"member": "cell 4, site 93, Ga 53 (3 O and 1 H)", "note": "Its form is of a sort that usually isn't the lowest at this charge.", "r²SCAN": 24.3, "LAK": 24.5, "HSE06": 25.2}, {"member": "cell 8, site 123, Ga 44 (5 O and 1 H)", "note": "Its form is of a sort that usually isn't the lowest at this charge.", "r²SCAN": 12.5, "LAK": 12.8, "HSE06": 12.8}], "agreement": {"margin": 0.2, "all methods": {"on_each_member's_sign": {"agree": 3, "disagree": 0}, "on_each_pair's_order": {"agree": 3, "disagree": 0}}, "LAK against r²SCAN": {"on_each_member's_sign": {"agree": 3, "disagree": 0}, "on_each_pair's_order": {"agree": 3, "disagree": 0}, "mean_difference": 0.167, "mean_absolute_difference_as_percent_of_the_mean_size": 0.9, "mean_absolute_difference_in_changes_between_members_as_percent_of_their_mean_size": 2.5}, "HSE06 against r²SCAN": {"on_each_member's_sign": {"agree": 3, "disagree": 0}, "on_each_pair's_order": {"agree": 3, "disagree": 0}, "mean_difference": 0.767, "mean_absolute_difference_as_percent_of_the_mean_size": 4.2, "mean_absolute_difference_in_changes_between_members_as_percent_of_their_mean_size": 6.8}}}]}